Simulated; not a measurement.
{"material": "Zn in Ti at 750 K", "family": "solutes at the grain boundaries of liners, plugs and other chip metals", "design": {"metal": "Ti", "solute": "Zn", "kelvin": 750}, "subject": "A solute's segregation to high-angle grain boundaries of a metal", "method": "The DFT code: r²SCAN with PAW at 420 eV and Gaussian smearing of 0.2 eV, extrapolated to none, with spin where the host is Co, and a starting spin on solutes that may keep one. One solute lies in a crystal of 96 to 128 atoms, or at one of three high-angle boundaries in a periodic bicrystal of 80 to 112. The learned potential PET-OMat (or PET-MAD, for Ti, and for O and F in Co, Mo and W) picks up to four sites at each, and DFT relaxes them. The boundaries' widths, the harmonic vibrations and the thermal expansion come from such a potential. White and Coghlan's isotherm combines the sites. Each energy is corrected, from DFT's stress, for the strain that the cell would release if the grain could swell or the boundary widen. The boundary's stiffness is the potential's.", "check_against_measurements": {"summary": "No usable free energy of one solute was found measured in any of these metals, so the checks are on others. On fourteen pairs in Cu, Ni, Al, Pt and Nb, the change between two solutes was 0.28 eV off, against 0.46 for predicting no change, and on ten in Fe it was 0.55 against 0.35, mostly since P and S were 1.1 and 0.7 eV too strong, with nearly every large change in the right direction. The measured values were about 0.6 of ours, so the error grows with the strength. Four pairs in hcp metals were checked, which is too few for a verdict. Ca and Y in Mg (−0.37 and −0.25 eV) were near the −0.32 and −0.27 that we derived from single boundaries' profiles (Mouhib 2024, whose own value from the peak is about −0.16, and Robson 2016). Co and Cr in Zr were too strong by 1.2 and 0.5 eV, against tracer diffusion's −0.07 and 0 (Corvalán Moya 2007), and the cause is unchecked. In an as-grown Ru film, which needn't be at equilibrium, one impurity that segregates in our calculation wasn't enriched at the boundaries (Wang and co-workers). Nothing checks the deepest site or the added volume, and the clean boundaries' energies, which the reports print, failed a check against hot metals, by threefold in W and Mo.", "properties": {"free energy of segregation to the boundaries": {"bar": "unchecked", "least_change_taken_as_resolved": "0.7 eV"}}, "failed": {"a clean boundary's energy": "an error in a change of 0.60 in the logarithm, against a bar of 0.30 and 0.50 for predicting no change"}}, "limits": "Three ordered boundaries stand for a polycrystal's. The sites fill independently, so solutes neither attract nor repel one another, beyond their own images 5 to 10 Å away. Whether the solute would dissolve or precipitate isn't tested. A site is set aside if the boundary rebuilds around it and stays so without the solute. In the small cell one grain can slide about 1 Å towards a solute. Such sites are kept, and their number is rough. A solute with no preference comes out near −0.05 eV, since the sites that are counted can make several monolayers. The boundaries in Ti, hcp Co and Au include twins or other boundaries of low energy, since some that are more general rebuild in the potential. r²SCAN in the DFT code gives hcp Co a fault of −75 mJ/m², against a measured 27 (Korner 1983), and magnetises Pd, which is held nonmagnetic here. The causes are unchecked. A solute with spin starts from one state in each cell, and no lower one is sought. In test cells of non-magnetic metals, of which only Cu's had a grain boundary, other starts lowered none by more than 0.13 eV, except Co in Au (0.7 eV). At the twist boundaries of Ti and hcp Co, the k-mesh lacks some of the cell's symmetry along its long axis, which the DFT code may warn of. The effect wasn't measured.", "values": [{"property": "volume that one dissolved atom adds", "value": -4.047, "unit": "Å³"}, {"property": "free energy of segregation to the boundaries", "value": -0.24, "unit": "eV"}, {"property": "segregation energy at the deepest site that was calculated", "value": -0.237, "unit": "eV"}], "free_energy_of_segregation_eV_by_kelvin": {"400": -0.181, "500": -0.196, "600": -0.213, "700": -0.23, "800": -0.249, "900": -0.268}, "report": "Ti is hcp here, with a = 2.935 Å, c = 4.637 Å and a bulk modulus of 118 GPa.\nIn the grain, Zn (in place of one Ti, 12 neighbours at 2.84–2.91 Å and the next at 4.14) changes the volume by -4.05 Å³, or -23% of one Ti atom's. The learned potential PET-MAD relaxed that cell, and r²SCAN relaxed it further.\nThe energy to move one Zn from the grain to each site, without vibrations, so that a negative one attracts it. The learned potential PET-MAD picked and first relaxed these sites, and r²SCAN in the DFT code relaxed them further wherever its forces asked for that. A site's number names a place in that clean boundary, and is the same for every solute in this metal. Its count can take in other sites that are nearly alike.\n  Σ13(31-40) tilt, clean 0.84 J/m² at 0 K:\n    -0.24 eV, counted as 2.0 sites/nm² (in place of one Ti, 0.0 Å from site 10, 12 neighbours at 2.70–3.18 Å and the next at 4.04)\n    -0.12 eV, counted as 2.0 sites/nm² (in place of one Ti, 0.1 Å from site 9, 12 neighbours at 2.69–3.19 Å and the next at 3.99)\n    +0.03 eV, counted as 2.0 sites/nm² (in place of one Ti, 0.0 Å from site 17, 12 neighbours at 2.69–3.06 Å and the next at 4.10)\n    +0.40 eV, counted as 2.0 sites/nm² (interstitial, 12 neighbours at 2.54–3.33 Å and the next at 3.86)\n  (10-11) twin, clean 0.12 J/m² at 0 K:\n    -0.19 eV, counted as 6.4 sites/nm² (in place of one Ti, 0.0 Å from site 2, with like sites only 2.94 Å apart, 11 neighbours at 2.62–2.98 Å and the next at 4.01)\n    -0.08 eV, counted as 6.4 sites/nm² (in place of one Ti, 0.0 Å from site 6, with like sites only 2.94 Å apart, 12 neighbours at 2.79–2.93 Å and the next at 4.10)\n    -0.01 eV, counted as 25.8 sites/nm² (in place of one Ti, 0.0 Å from site 8, with like sites only 2.86 Å apart, 12 neighbours at 2.83–2.92 Å and the next at 4.14)\n  Σ7(0001) twist, clean 0.39 J/m² at 0 K:\n    -0.09 eV, counted as 23.0 sites/nm² (in place of one Ti, 0.1 Å from site 2, with like sites only 2.93 Å apart, 12 neighbours at 2.69–3.14 Å and the next at 3.88)\n    -0.02 eV, counted as 19.1 sites/nm² (in place of one Ti, 0.0 Å from site 6, with like sites only 2.92 Å apart, 12 neighbours at 2.76–2.97 Å and the next at 4.13)\n    +0.03 eV, counted as 15.3 sites/nm² (in place of one Ti, 0.0 Å from site 5, 12 neighbours at 2.79–2.94 Å and the next at 4.08)\nTo the three boundaries together, at 750 K and a quarter of a monolayer, the free energy of segregation is -0.24 eV. It would be -0.14 without the vibrations and thermal expansion, which are the learned potential's, on the structures that it relaxed.", "cells": [{"cell": "clean grain", "k_mesh": [5, 5, 4], "energy_eV": -240419.26746947475, "stress_GPa": [[-0.0823, -0.0, 0.0], [-0.0, -0.0823, 0.0], [0.0, 0.0, -0.0944]], "total_site_moment_bohr_magnetons": 0.0, "start_made_by": "the ideal lattice", "start_angstrom": {"symbols": ["Ti", "Ti", "Ti", "Ti", "Ti", "Ti", "Ti", "Ti", "Ti", "Ti", "Ti", "Ti", "Ti", "Ti", "Ti", "Ti", "Ti", "Ti", "Ti", "Ti", "Ti", "Ti", "Ti", "Ti", "Ti", "Ti", "Ti", "Ti", "Ti", "Ti", "Ti", "Ti", "Ti", "Ti", "Ti", "Ti", "Ti", "Ti", "Ti", "Ti", "Ti", "Ti", "Ti", "Ti", "Ti", "Ti", "Ti", "Ti", "Ti", "Ti", "Ti", "Ti", "Ti", "Ti", "Ti", "Ti", "Ti", "Ti", "Ti", "Ti", "Ti", "Ti", "Ti", "Ti", "Ti", "Ti", "Ti", "Ti", "Ti", "Ti", "Ti", "Ti", "Ti", "Ti", "Ti", "Ti", "Ti", "Ti", "Ti", "Ti", "Ti", "Ti", "Ti", "Ti", "Ti", "Ti", "Ti", "Ti", "Ti", "Ti", "Ti", "Ti", "Ti", "Ti", "Ti", "Ti"], "cell": [[11.7404, 0.0, 0.0], [-5.8702, 10.167485, 0.0], [0.0, 0.0, 13.9107]], "positions": [[0.0, 0.0, 0.0], [0.0, 1.694581, 2.31845], [0.0, 0.0, 4.6369], [0.0, 1.694581, 6.95535], [0.0, 0.0, 9.2738], [0.0, 1.694581, 11.59225], [-1.46755, 2.541871, 0.0], [-1.46755, 4.236452, 2.31845], [-1.46755, 2.541871, 4.6369], [-1.46755, 4.236452, 6.95535], [-1.46755, 2.541871, 9.2738], [-1.46755, 4.236452, 11.59225], [-2.9351, 5.083742, 0.0], [-2.9351, 6.778323, 2.31845], [-2.9351, 5.083742, 4.6369], [-2.9351, 6.778323, 6.95535], [-2.9351, 5.083742, 9.2738], [-2.9351, 6.778323, 11.59225], [-4.40265, 7.625613, 0.0], [-4.40265, 9.320194, 2.31845], [-4.40265, 7.625613, 4.6369], [-4.40265, 9.320194, 6.95535], [-4.40265, 7.625613, 9.2738], [-4.40265, 9.320194, 11.59225], [2.9351, 0.0, 0.0], [2.9351, 1.694581, 2.31845], [2.9351, 0.0, 4.6369], [2.9351, 1.694581, 6.95535], [2.9351, 0.0, 9.2738], [2.9351, 1.694581, 11.59225], [1.46755, 2.541871, 0.0], [1.46755, 4.236452, 2.31845], [1.46755, 2.541871, 4.6369], [1.46755, 4.236452, 6.95535], [1.46755, 2.541871, 9.2738], [1.46755, 4.236452, 11.59225], [0.0, 5.083742, 0.0], [0.0, 6.778323, 2.31845], [0.0, 5.083742, 4.6369], [0.0, 6.778323, 6.95535], [0.0, 5.083742, 9.2738], [0.0, 6.778323, 11.59225], [-1.46755, 7.625613, 0.0], [-1.46755, 9.320194, 2.31845], [-1.46755, 7.625613, 4.6369], [-1.46755, 9.320194, 6.95535], [-1.46755, 7.625613, 9.2738], [-1.46755, 9.320194, 11.59225], [5.8702, 0.0, 0.0], [5.8702, 1.694581, 2.31845], [5.8702, 0.0, 4.6369], [5.8702, 1.694581, 6.95535], [5.8702, 0.0, 9.2738], [5.8702, 1.694581, 11.59225], [4.40265, 2.541871, 0.0], [4.40265, 4.236452, 2.31845], [4.40265, 2.541871, 4.6369], [4.40265, 4.236452, 6.95535], [4.40265, 2.541871, 9.2738], [4.40265, 4.236452, 11.59225], [2.9351, 5.083742, 0.0], [2.9351, 6.778323, 2.31845], [2.9351, 5.083742, 4.6369], [2.9351, 6.778323, 6.95535], [2.9351, 5.083742, 9.2738], [2.9351, 6.778323, 11.59225], [1.46755, 7.625613, 0.0], [1.46755, 9.320194, 2.31845], [1.46755, 7.625613, 4.6369], [1.46755, 9.320194, 6.95535], [1.46755, 7.625613, 9.2738], [1.46755, 9.320194, 11.59225], [8.8053, 0.0, 0.0], [8.8053, 1.694581, 2.31845], [8.8053, 0.0, 4.6369], [8.8053, 1.694581, 6.95535], [8.8053, 0.0, 9.2738], [8.8053, 1.694581, 11.59225], [7.33775, 2.541871, 0.0], [7.33775, 4.236452, 2.31845], [7.33775, 2.541871, 4.6369], [7.33775, 4.236452, 6.95535], [7.33775, 2.541871, 9.2738], [7.33775, 4.236452, 11.59225], [5.8702, 5.083742, 0.0], [5.8702, 6.778323, 2.31845], [5.8702, 5.083742, 4.6369], [5.8702, 6.778323, 6.95535], [5.8702, 5.083742, 9.2738], [5.8702, 6.778323, 11.59225], [4.40265, 7.625613, 0.0], [4.40265, 9.320194, 2.31845], [4.40265, 7.625613, 4.6369], [4.40265, 9.320194, 6.95535], [4.40265, 7.625613, 9.2738], [4.40265, 9.320194, 11.59225]]}, "relaxed_by_dft_angstrom": {"symbols": ["Ti", "Ti", "Ti", "Ti", "Ti", "Ti", "Ti", "Ti", "Ti", "Ti", "Ti", "Ti", "Ti", "Ti", "Ti", "Ti", "Ti", "Ti", "Ti", "Ti", "Ti", "Ti", "Ti", "Ti", "Ti", "Ti", "Ti", "Ti", "Ti", "Ti", "Ti", "Ti", "Ti", "Ti", "Ti", "Ti", "Ti", "Ti", "Ti", "Ti", "Ti", "Ti", "Ti", "Ti", "Ti", "Ti", "Ti", "Ti", "Ti", "Ti", "Ti", "Ti", "Ti", "Ti", "Ti", "Ti", "Ti", "Ti", "Ti", "Ti", "Ti", "Ti", "Ti", "Ti", "Ti", "Ti", "Ti", "Ti", "Ti", "Ti", "Ti", "Ti", "Ti", "Ti", "Ti", "Ti", "Ti", "Ti", "Ti", "Ti", "Ti", "Ti", "Ti", "Ti", "Ti", "Ti", "Ti", "Ti", "Ti", "Ti", "Ti", "Ti", "Ti", "Ti", "Ti", "Ti"], "cell": [[11.7404, 0.0, 0.0], [-5.8702, 10.167485, 0.0], [0.0, 0.0, 13.9107]], "positions": [[-0.0, -0.0, -0.0], [0.0, 1.694581, 2.31845], [-0.0, -0.0, 4.6369], [0.0, 1.694581, 6.95535], [-0.0, -0.0, 9.2738], [0.0, 1.694581, 11.59225], [-1.46755, 2.541871, -0.0], [-1.46755, 4.236452, 2.31845], [-1.46755, 2.541871, 4.6369], [-1.46755, 4.236452, 6.95535], [-1.46755, 2.541871, 9.2738], [-1.46755, 4.236452, 11.59225], [-2.9351, 5.083742, -0.0], [-2.9351, 6.778323, 2.31845], [-2.9351, 5.083742, 4.6369], [-2.9351, 6.778323, 6.95535], [-2.9351, 5.083742, 9.2738], [-2.9351, 6.778323, 11.59225], [-4.40265, 7.625613, -0.0], [-4.40265, 9.320194, 2.31845], [-4.40265, 7.625613, 4.6369], [-4.40265, 9.320194, 6.95535], [-4.40265, 7.625613, 9.2738], [-4.40265, 9.320194, 11.59225], [2.9351, -0.0, -0.0], [2.9351, 1.694581, 2.31845], [2.9351, -0.0, 4.6369], [2.9351, 1.694581, 6.95535], [2.9351, -0.0, 9.2738], [2.9351, 1.694581, 11.59225], [1.46755, 2.541871, -0.0], [1.46755, 4.236452, 2.31845], [1.46755, 2.541871, 4.6369], [1.46755, 4.236452, 6.95535], [1.46755, 2.541871, 9.2738], [1.46755, 4.236452, 11.59225], [-0.0, 5.083742, -0.0], [-0.0, 6.778323, 2.31845], [-0.0, 5.083742, 4.6369], [-0.0, 6.778323, 6.95535], [-0.0, 5.083742, 9.2738], [-0.0, 6.778323, 11.59225], [-1.46755, 7.625613, -0.0], [-1.46755, 9.320194, 2.31845], [-1.46755, 7.625613, 4.6369], [-1.46755, 9.320194, 6.95535], [-1.46755, 7.625613, 9.2738], [-1.46755, 9.320194, 11.59225], [5.8702, -0.0, -0.0], [5.8702, 1.694581, 2.31845], [5.8702, -0.0, 4.6369], [5.8702, 1.694581, 6.95535], [5.8702, -0.0, 9.2738], [5.8702, 1.694581, 11.59225], [4.40265, 2.541871, -0.0], [4.40265, 4.236452, 2.31845], [4.40265, 2.541871, 4.6369], [4.40265, 4.236452, 6.95535], [4.40265, 2.541871, 9.2738], [4.40265, 4.236452, 11.59225], [2.9351, 5.083742, -0.0], [2.9351, 6.778323, 2.31845], [2.9351, 5.083742, 4.6369], [2.9351, 6.778323, 6.95535], [2.9351, 5.083742, 9.2738], [2.9351, 6.778323, 11.59225], [1.46755, 7.625613, -0.0], [1.46755, 9.320194, 2.31845], [1.46755, 7.625613, 4.6369], [1.46755, 9.320194, 6.95535], [1.46755, 7.625613, 9.2738], [1.46755, 9.320194, 11.59225], [8.8053, -0.0, -0.0], [8.8053, 1.694581, 2.31845], [8.8053, -0.0, 4.6369], [8.8053, 1.694581, 6.95535], [8.8053, -0.0, 9.2738], [8.8053, 1.694581, 11.59225], [7.33775, 2.541871, -0.0], [7.33775, 4.236452, 2.31845], [7.33775, 2.541871, 4.6369], [7.33775, 4.236452, 6.95535], [7.33775, 2.541871, 9.2738], [7.33775, 4.236452, 11.59225], [5.8702, 5.083742, -0.0], [5.8702, 6.778323, 2.31845], [5.8702, 5.083742, 4.6369], [5.8702, 6.778323, 6.95535], [5.8702, 5.083742, 9.2738], [5.8702, 6.778323, 11.59225], [4.40265, 7.625613, -0.0], [4.40265, 9.320194, 2.31845], [4.40265, 7.625613, 4.6369], [4.40265, 9.320194, 6.95535], [4.40265, 7.625613, 9.2738], [4.40265, 9.320194, 11.59225]]}}, {"cell": "grain with one Zn", "site": "in place of one Ti, 12 neighbours at 2.84–2.91 Å and the next at 4.14", "energy_from_the_grain_eV": 0.0, "k_mesh": [5, 5, 4], "energy_eV": -241240.90152282052, "stress_GPa": [[0.2393, -0.0, -0.0], [-0.0, 0.2393, -0.0], [-0.0, -0.0, 0.1215]], "total_site_moment_bohr_magnetons": 0.0, "start_made_by": "relaxation in the learned potential PET-MAD", "start_angstrom": {"symbols": ["Zn", "Ti", "Ti", "Ti", "Ti", "Ti", "Ti", "Ti", "Ti", "Ti", "Ti", "Ti", "Ti", "Ti", "Ti", "Ti", "Ti", "Ti", "Ti", "Ti", "Ti", "Ti", "Ti", "Ti", "Ti", "Ti", "Ti", "Ti", "Ti", "Ti", "Ti", "Ti", "Ti", "Ti", "Ti", "Ti", "Ti", "Ti", "Ti", "Ti", "Ti", "Ti", "Ti", "Ti", "Ti", "Ti", "Ti", "Ti", "Ti", "Ti", "Ti", "Ti", "Ti", "Ti", "Ti", "Ti", "Ti", "Ti", "Ti", "Ti", "Ti", "Ti", "Ti", "Ti", "Ti", "Ti", "Ti", "Ti", "Ti", "Ti", "Ti", "Ti", "Ti", "Ti", "Ti", "Ti", "Ti", "Ti", "Ti", "Ti", "Ti", "Ti", "Ti", "Ti", "Ti", "Ti", "Ti", "Ti", "Ti", "Ti", "Ti", "Ti", "Ti", "Ti", "Ti", "Ti"], "cell": [[11.7404, 0.0, 0.0], [-5.8702, 10.167485, 0.0], [0.0, 0.0, 13.9107]], "positions": [[0.000944, 0.003896, 0.004883], [0.000944, 1.67448, 2.306016], [0.000944, 0.003896, 4.599697], [0.000944, 1.695114, 6.960233], [0.000944, 0.003896, 9.320769], [0.000944, 1.67448, 11.61445], [-1.494777, 2.496649, 0.004883], [-1.460911, 4.228024, 2.3149], [-1.458544, 2.544805, 4.636712], [-1.466062, 4.240277, 6.960233], [-1.458544, 2.544805, 9.283754], [-1.460911, 4.228024, 11.605566], [-2.928986, 5.090623, 0.004883], [-2.941981, 6.793314, 2.3149], [-2.935189, 5.087042, 4.635541], [-2.933945, 6.782726, 6.960233], [-2.935189, 5.087042, 9.284925], [-2.941981, 6.793314, 11.605566], [-4.458329, 7.629672, 0.004883], [-4.422488, 9.336089, 2.306016], [-4.398508, 7.636972, 4.636712], [-4.404618, 9.325772, 6.960233], [-4.398508, 7.636972, 9.283754], [-4.422488, 9.336089, 11.61445], [2.907592, 0.052852, 0.004883], [2.952152, 1.707777, 2.340397], [2.93118, -0.002604, 4.636712], [2.933995, 1.697294, 6.960233], [2.93118, -0.002604, 9.283754], [2.952152, 1.707777, 11.580069], [1.496665, 2.496649, 0.004883], [1.462799, 4.228024, 2.3149], [1.460433, 2.544805, 4.636712], [1.46795, 4.240277, 6.960233], [1.460433, 2.544805, 9.283754], [1.462799, 4.228024, 11.605566], [0.000944, 5.055653, 0.004883], [0.000944, 6.782219, 2.303132], [0.000944, 5.09112, 4.635897], [0.000944, 6.782219, 6.960233], [0.000944, 5.09112, 9.284569], [0.000944, 6.782219, 11.617334], [-1.494306, 7.645502, 0.004883], [-1.480126, 9.32532, 2.3149], [-1.463591, 7.627769, 4.635897], [-1.466939, 9.323655, 6.960233], [-1.463591, 7.627769, 9.284569], [-1.480126, 9.32532, 11.605566], [5.871144, -0.002074, 0.004883], [5.871144, 1.698148, 2.318405], [5.871144, 0.005089, 4.635541], [5.871144, 1.695804, 6.960233], [5.871144, 0.005089, 9.284925], [5.871144, 1.698148, 11.602061], [4.390107, 2.53798, 0.004883], [4.403309, 4.240513, 2.318405], [4.407245, 2.547875, 4.647492], [4.40128, 4.241684, 6.960233], [4.407245, 2.547875, 9.272974], [4.403309, 4.240513, 11.602061], [2.930874, 5.090623, 0.004883], [2.943869, 6.793314, 2.3149], [2.937077, 5.087042, 4.635541], [2.935833, 6.782726, 6.960233], [2.937077, 5.087042, 9.284925], [2.943869, 6.793314, 11.605566], [1.496194, 7.645502, 0.004883], [1.482015, 9.32532, 2.3149], [1.465479, 7.627769, 4.635897], [1.468827, 9.323655, 6.960233], [1.465479, 7.627769, 9.284569], [1.482015, 9.32532, 11.605566], [8.834696, 0.052852, 0.004883], [8.790137, 1.707777, 2.340397], [8.811108, -0.002604, 4.636712], [8.808294, 1.697294, 6.960233], [8.811108, -0.002604, 9.283754], [8.790137, 1.707777, 11.580069], [7.352182, 2.53798, 0.004883], [7.338979, 4.240513, 2.318405], [7.335044, 2.547875, 4.647492], [7.341009, 4.241684, 6.960233], [7.335044, 2.547875, 9.272974], [7.338979, 4.240513, 11.602061], [5.871144, 5.103213, 0.004883], [5.871144, 6.76362, 2.340397], [5.871144, 5.083423, 4.647492], [5.871144, 6.784586, 6.960233], [5.871144, 5.083423, 9.272974], [5.871144, 6.76362, 11.580069], [4.460217, 7.629672, 0.004883], [4.424376, 9.336089, 2.306016], [4.400397, 7.636972, 4.636712], [4.406507, 9.325772, 6.960233], [4.400397, 7.636972, 9.283754], [4.424376, 9.336089, 11.61445]]}, "relaxed_by_dft_angstrom": {"symbols": ["Zn", "Ti", "Ti", "Ti", "Ti", "Ti", "Ti", "Ti", "Ti", "Ti", "Ti", "Ti", "Ti", "Ti", "Ti", "Ti", "Ti", "Ti", "Ti", "Ti", "Ti", "Ti", "Ti", "Ti", "Ti", "Ti", "Ti", "Ti", "Ti", "Ti", "Ti", "Ti", "Ti", "Ti", "Ti", "Ti", "Ti", "Ti", "Ti", "Ti", "Ti", "Ti", "Ti", "Ti", "Ti", "Ti", "Ti", "Ti", "Ti", "Ti", "Ti", "Ti", "Ti", "Ti", "Ti", "Ti", "Ti", "Ti", "Ti", "Ti", "Ti", "Ti", "Ti", "Ti", "Ti", "Ti", "Ti", "Ti", "Ti", "Ti", "Ti", "Ti", "Ti", "Ti", "Ti", "Ti", "Ti", "Ti", "Ti", "Ti", "Ti", "Ti", "Ti", "Ti", "Ti", "Ti", "Ti", "Ti", "Ti", "Ti", "Ti", "Ti", "Ti", "Ti", "Ti", "Ti"], "cell": [[11.7404, 0.0, 0.0], [-5.8702, 10.167485, 0.0], [0.0, 0.0, 13.9107]], "positions": [[0.000944, 0.003896, 0.004883], [0.000944, 1.675564, 2.303348], [0.000944, 0.003896, 4.594164], [0.000944, 1.691188, 6.960233], [0.000944, 0.003896, 9.326302], [0.000944, 1.675564, 11.617118], [-1.481725, 2.503909, 0.004883], [-1.464925, 4.233399, 2.317648], [-1.456423, 2.543595, 4.639191], [-1.46613, 4.241696, 6.960233], [-1.456423, 2.543595, 9.281275], [-1.464925, 4.233399, 11.602818], [-2.937859, 5.085501, 0.004883], [-2.939334, 6.78715, 2.317648], [-2.935924, 5.086618, 4.636071], [-2.932751, 6.781957, 6.960233], [-2.935924, 5.086618, 9.284395], [-2.939334, 6.78715, 11.602818], [-4.445516, 7.637345, 0.004883], [-4.421549, 9.335547, 2.303348], [-4.398495, 7.639415, 4.639191], [-4.408018, 9.327735, 6.960233], [-4.398495, 7.639415, 9.281275], [-4.421549, 9.335547, 11.617118], [2.907353, 0.037919, 0.004883], [2.959376, 1.711948, 2.350873], [2.929072, -0.003837, 4.639191], [2.932371, 1.696356, 6.960233], [2.929072, -0.003837, 9.281275], [2.959376, 1.711948, 11.569593], [1.483613, 2.503909, 0.004883], [1.466813, 4.233399, 2.317648], [1.458311, 2.543595, 4.639191], [1.468019, 4.241696, 6.960233], [1.458311, 2.543595, 9.281275], [1.466813, 4.233399, 11.602818], [0.000944, 5.067982, 0.004883], [0.000944, 6.782219, 2.302945], [0.000944, 5.093872, 4.636545], [0.000944, 6.782219, 6.960233], [0.000944, 5.093872, 9.283921], [0.000944, 6.782219, 11.617521], [-1.483629, 7.639338, 0.004883], [-1.473465, 9.326109, 2.317648], [-1.461208, 7.626393, 4.636545], [-1.465677, 9.323005, 6.960233], [-1.461208, 7.626393, 9.283921], [-1.473465, 9.326109, 11.602818], [5.871144, 0.008172, 0.004883], [5.871144, 1.706116, 2.326295], [5.871144, 0.005937, 4.636071], [5.871144, 1.69397, 6.960233], [5.871144, 0.005937, 9.284395], [5.871144, 1.706116, 11.594171], [4.408616, 2.548667, 0.004883], [4.41021, 4.236528, 2.326295], [4.405318, 2.546762, 4.650723], [4.399691, 4.242601, 6.960233], [4.405318, 2.546762, 9.269743], [4.41021, 4.236528, 11.594171], [2.939747, 5.085501, 0.004883], [2.941222, 6.78715, 2.317648], [2.937812, 5.086618, 4.636071], [2.934639, 6.781957, 6.960233], [2.937812, 5.086618, 9.284395], [2.941222, 6.78715, 11.602818], [1.485517, 7.639338, 0.004883], [1.475353, 9.326109, 2.317648], [1.463096, 7.626393, 4.636545], [1.467565, 9.323005, 6.960233], [1.463096, 7.626393, 9.283921], [1.475353, 9.326109, 11.602818], [8.834935, 0.037919, 0.004883], [8.782912, 1.711948, 2.350873], [8.813217, -0.003837, 4.639191], [8.809917, 1.696356, 6.960233], [8.813217, -0.003837, 9.281275], [8.782912, 1.711948, 11.569593], [7.333672, 2.548667, 0.004883], [7.332078, 4.236528, 2.326295], [7.336971, 2.546762, 4.650723], [7.342597, 4.242601, 6.960233], [7.336971, 2.546762, 9.269743], [7.332078, 4.236528, 11.594171], [5.871144, 5.081839, 0.004883], [5.871144, 6.755278, 2.350873], [5.871144, 5.085648, 4.650723], [5.871144, 6.78646, 6.960233], [5.871144, 5.085648, 9.269743], [5.871144, 6.755278, 11.569593], [4.447404, 7.637345, 0.004883], [4.423437, 9.335547, 2.303348], [4.400383, 7.639415, 4.639191], [4.409906, 9.327735, 6.960233], [4.400383, 7.639415, 9.281275], [4.423437, 9.335547, 11.617118]]}}, {"cell": "clean Σ13(31-40) tilt boundary", "k_mesh": [4, 3, 2], "energy_eV": -280478.9120762817, "stress_GPa": [[-3.136, -0.0759, -0.1435], [-0.0759, -0.3206, -0.0244], [-0.1435, -0.0244, -0.8672]], "total_site_moment_bohr_magnetons": 0.0, "start_made_by": "relaxation in the learned potential PET-MAD", "start_angstrom": {"symbols": ["Ti", "Ti", "Ti", "Ti", "Ti", "Ti", "Ti", "Ti", "Ti", "Ti", "Ti", "Ti", "Ti", "Ti", "Ti", "Ti", "Ti", "Ti", "Ti", "Ti", "Ti", "Ti", "Ti", "Ti", "Ti", "Ti", "Ti", "Ti", "Ti", "Ti", "Ti", "Ti", "Ti", "Ti", "Ti", "Ti", "Ti", "Ti", "Ti", "Ti", "Ti", "Ti", "Ti", "Ti", "Ti", "Ti", "Ti", "Ti", "Ti", "Ti", "Ti", "Ti", "Ti", "Ti", "Ti", "Ti", "Ti", "Ti", "Ti", "Ti", "Ti", "Ti", "Ti", "Ti", "Ti", "Ti", "Ti", "Ti", "Ti", "Ti", "Ti", "Ti", "Ti", "Ti", "Ti", "Ti", "Ti", "Ti", "Ti", "Ti", "Ti", "Ti", "Ti", "Ti", "Ti", "Ti", "Ti", "Ti", "Ti", "Ti", "Ti", "Ti", "Ti", "Ti", "Ti", "Ti", "Ti", "Ti", "Ti", "Ti", "Ti", "Ti", "Ti", "Ti", "Ti", "Ti", "Ti", "Ti", "Ti", "Ti", "Ti", "Ti"], "cell": [[9.2738, 0.0, 0.0], [0.0, 10.582654, 0.0], [2.086605, -4.938572, 19.524311]], "positions": [[8.28454, 0.054344, 15.128377], [10.50137, 6.194177, 14.885966], [7.538523, 2.852863, 15.818952], [10.363365, -1.494287, 15.483573], [8.005874, 5.680644, 16.382661], [10.213457, 1.228113, 16.4364], [7.984972, -2.030272, 17.153544], [10.044853, 4.093215, 16.814181], [7.900077, 0.761094, 18.014877], [10.309619, -3.689929, 17.655989], [7.80404, 3.67524, 18.53224], [10.24223, -0.876169, 18.376243], [7.956606, -4.107916, 19.294708], [10.191912, 2.090138, 19.084585], [1.199149, 3.616692, 0.462917], [3.434455, 9.814746, 0.252795], [1.148831, 6.582999, 1.17126], [3.587021, 2.03159, 1.015263], [1.081442, 9.396759, 1.891513], [3.490984, 4.945736, 1.532626], [1.346208, 1.613615, 2.733321], [3.40609, 7.737102, 2.393959], [1.177604, 4.478717, 3.111103], [3.385187, 0.026186, 3.164842], [1.027696, 7.201117, 4.06393], [3.852539, 2.853967, 3.72855], [0.889691, -0.487348, 4.661536], [3.106521, 5.652486, 4.419126], [9.22433, 2.667513, 14.161333], [3.19349, -2.632634, 14.402546], [8.777668, 5.357126, 13.477312], [1.925109, 0.89383, 13.749151], [9.54044, -2.452385, 12.815077], [2.073404, 3.833525, 13.125368], [9.078475, 0.382243, 12.218897], [2.203842, 6.518549, 12.106542], [9.113709, 3.333952, 11.418415], [2.378839, -1.214925, 11.834881], [9.151986, 6.068601, 10.530876], [2.144233, 1.670867, 11.042547], [9.231581, -1.655996, 10.125378], [2.240914, 4.457767, 10.149531], [9.150147, 1.249063, 9.397972], [2.15948, 7.362826, 9.422124], [9.246828, 4.035963, 8.504955], [2.239075, -0.361771, 9.016626], [9.012222, 6.921755, 7.712621], [2.277352, 2.372878, 8.129088], [9.187219, -0.811719, 7.44096], [2.312587, 5.324586, 7.328606], [9.317657, 1.873305, 6.422135], [1.850622, 8.159215, 6.732426], [9.465952, 4.813, 5.798351], [2.613393, 0.349703, 6.07019], [8.197571, 8.339464, 5.144956], [2.166732, 3.039317, 5.38617], [3.64764, 0.054344, 15.128377], [5.86447, 6.194177, 14.885966], [2.901623, 2.852863, 15.818952], [5.726465, -1.494287, 15.483573], [3.368974, 5.680644, 16.382661], [5.576557, 1.228113, 16.4364], [3.348072, -2.030272, 17.153544], [5.407953, 4.093215, 16.814181], [3.263177, 0.761094, 18.014877], [5.672719, -3.689929, 17.655989], [3.16714, 3.67524, 18.53224], [5.60533, -0.876169, 18.376243], [3.319706, -4.107916, 19.294708], [5.555012, 2.090138, 19.084585], [5.836049, 3.616692, 0.462917], [8.071355, 9.814746, 0.252795], [5.785731, 6.582999, 1.17126], [8.223921, 2.03159, 1.015263], [5.718342, 9.396759, 1.891513], [8.127884, 4.945736, 1.532626], [5.983108, 1.613615, 2.733321], [8.04299, 7.737102, 2.393959], [5.814504, 4.478717, 3.111103], [8.022087, 0.026186, 3.164842], [5.664596, 7.201117, 4.06393], [8.489439, 2.853967, 3.72855], [5.526591, -0.487348, 4.661536], [7.743421, 5.652486, 4.419126], [4.58743, 2.667513, 14.161333], [7.83039, -2.632634, 14.402546], [4.140768, 5.357126, 13.477312], [6.562009, 0.89383, 13.749151], [4.90354, -2.452385, 12.815077], [6.710304, 3.833525, 13.125368], [4.441575, 0.382243, 12.218897], [6.840742, 6.518549, 12.106542], [4.476809, 3.333952, 11.418415], [7.015739, -1.214925, 11.834881], [4.515086, 6.068601, 10.530876], [6.781133, 1.670867, 11.042547], [4.594681, -1.655996, 10.125378], [6.877814, 4.457767, 10.149531], [4.513247, 1.249063, 9.397972], [6.79638, 7.362826, 9.422124], [4.609928, 4.035963, 8.504955], [6.875975, -0.361771, 9.016626], [4.375322, 6.921755, 7.712621], [6.914252, 2.372878, 8.129088], [4.550319, -0.811719, 7.44096], [6.949487, 5.324586, 7.328606], [4.680757, 1.873305, 6.422135], [6.487522, 8.159215, 6.732426], [4.829052, 4.813, 5.798351], [7.250293, 0.349703, 6.07019], [3.560671, 8.339464, 5.144956], [6.803632, 3.039317, 5.38617]]}, "relaxed_by_dft_angstrom": {"symbols": ["Ti", "Ti", "Ti", "Ti", "Ti", "Ti", "Ti", "Ti", "Ti", "Ti", "Ti", "Ti", "Ti", "Ti", "Ti", "Ti", "Ti", "Ti", "Ti", "Ti", "Ti", "Ti", "Ti", "Ti", "Ti", "Ti", "Ti", "Ti", "Ti", "Ti", "Ti", "Ti", "Ti", "Ti", "Ti", "Ti", "Ti", "Ti", "Ti", "Ti", "Ti", "Ti", "Ti", "Ti", "Ti", "Ti", "Ti", "Ti", "Ti", "Ti", "Ti", "Ti", "Ti", "Ti", "Ti", "Ti", "Ti", "Ti", "Ti", "Ti", "Ti", "Ti", "Ti", "Ti", "Ti", "Ti", "Ti", "Ti", "Ti", "Ti", "Ti", "Ti", "Ti", "Ti", "Ti", "Ti", "Ti", "Ti", "Ti", "Ti", "Ti", "Ti", "Ti", "Ti", "Ti", "Ti", "Ti", "Ti", "Ti", "Ti", "Ti", "Ti", "Ti", "Ti", "Ti", "Ti", "Ti", "Ti", "Ti", "Ti", "Ti", "Ti", "Ti", "Ti", "Ti", "Ti", "Ti", "Ti", "Ti", "Ti", "Ti", "Ti"], "cell": [[9.2738, 0.0, 0.0], [0.0, 10.582654, 0.0], [2.086605, -4.938572, 19.524311]], "positions": [[8.266245, -0.003844, 15.125327], [10.488684, 6.119645, 14.911225], [7.601742, 2.863128, 15.837667], [10.343627, -1.551484, 15.533203], [7.991599, 5.681297, 16.443662], [10.244124, 1.194685, 16.413109], [7.950306, -2.040427, 17.19225], [10.093816, 4.073308, 16.882448], [7.910004, 0.767075, 17.980974], [10.285554, -3.683872, 17.661337], [7.833141, 3.657098, 18.557568], [10.222191, -0.878294, 18.394464], [7.947344, -4.088056, 19.29952], [10.214422, 2.043683, 19.083473], [1.176639, 3.663147, 0.464029], [3.443718, 9.794886, 0.247982], [1.16887, 6.585124, 1.153038], [3.55792, 2.049732, 0.989935], [1.105507, 9.390702, 1.886165], [3.481057, 4.939755, 1.566528], [1.297245, 1.633522, 2.665054], [3.440755, 7.747257, 2.355253], [1.146937, 4.512145, 3.134393], [3.399462, 0.025533, 3.103841], [1.047434, 7.258314, 4.0143], [3.789319, 2.843702, 3.709835], [0.902377, -0.412815, 4.636277], [3.124816, 5.710673, 4.422176], [9.23041, 2.62554, 14.116963], [3.206888, -2.692462, 14.452464], [8.82481, 5.311663, 13.444288], [1.936064, 0.812288, 13.72427], [9.512648, -2.419723, 12.813399], [2.11737, 3.764682, 13.100728], [9.10428, 0.410212, 12.159538], [2.169004, 6.491472, 12.125931], [9.143169, 3.333716, 11.389454], [2.366476, -1.235673, 11.780823], [9.128286, 6.096689, 10.534258], [2.159727, 1.670412, 11.020416], [9.245279, -1.649528, 10.119512], [2.241889, 4.450624, 10.15898], [9.149172, 1.256206, 9.388523], [2.145783, 7.356358, 9.427991], [9.231334, 4.036418, 8.527087], [2.262776, -0.389859, 9.013244], [9.024585, 6.942502, 7.76668], [2.247892, 2.373114, 8.158049], [9.222057, -0.784643, 7.421572], [2.286781, 5.296618, 7.387965], [9.273691, 1.942148, 6.446775], [1.878413, 8.126553, 6.734103], [9.454997, 4.894541, 5.823233], [2.566251, 0.395167, 6.103214], [8.184173, 8.399292, 5.095038], [2.160651, 3.08129, 5.43054], [3.629345, -0.003844, 15.125327], [5.851784, 6.119645, 14.911225], [2.964842, 2.863128, 15.837667], [5.706727, -1.551484, 15.533203], [3.354699, 5.681297, 16.443662], [5.607224, 1.194685, 16.413109], [3.313406, -2.040427, 17.19225], [5.456916, 4.073308, 16.882448], [3.273104, 0.767075, 17.980974], [5.648654, -3.683872, 17.661337], [3.196241, 3.657098, 18.557568], [5.585291, -0.878294, 18.394464], [3.310444, -4.088056, 19.29952], [5.577522, 2.043683, 19.083473], [5.813539, 3.663147, 0.464029], [8.080618, 9.794886, 0.247982], [5.80577, 6.585124, 1.153038], [8.19482, 2.049732, 0.989935], [5.742407, 9.390702, 1.886165], [8.117957, 4.939755, 1.566528], [5.934145, 1.633522, 2.665054], [8.077655, 7.747257, 2.355253], [5.783837, 4.512145, 3.134393], [8.036362, 0.025533, 3.103841], [5.684334, 7.258314, 4.0143], [8.426219, 2.843702, 3.709835], [5.539277, -0.412815, 4.636277], [7.761716, 5.710673, 4.422176], [4.59351, 2.62554, 14.116963], [7.843788, -2.692462, 14.452464], [4.18791, 5.311663, 13.444288], [6.572964, 0.812288, 13.72427], [4.875748, -2.419723, 12.813399], [6.75427, 3.764682, 13.100728], [4.46738, 0.410212, 12.159538], [6.805904, 6.491472, 12.125931], [4.506269, 3.333716, 11.389454], [7.003376, -1.235673, 11.780823], [4.491386, 6.096689, 10.534258], [6.796627, 1.670412, 11.020416], [4.608379, -1.649528, 10.119512], [6.878789, 4.450624, 10.15898], [4.512272, 1.256206, 9.388523], [6.782683, 7.356358, 9.427991], [4.594434, 4.036418, 8.527087], [6.899676, -0.389859, 9.013244], [4.387685, 6.942502, 7.76668], [6.884792, 2.373114, 8.158049], [4.585157, -0.784643, 7.421572], [6.923681, 5.296618, 7.387965], [4.636791, 1.942148, 6.446775], [6.515313, 8.126553, 6.734103], [4.818097, 4.894541, 5.823233], [7.203151, 0.395167, 6.103214], [3.547273, 8.399292, 5.095038], [6.797551, 3.08129, 5.43054]]}}, {"cell": "Σ13(31-40) tilt boundary with one Zn", "site": "in place of one Ti, 0.0 Å from site 10, 12 neighbours at 2.70–3.18 Å and the next at 4.04", "energy_from_the_grain_eV": -0.237, "k_mesh": [4, 3, 2], "energy_eV": -281300.7732960834, "stress_GPa": [[-2.9891, -0.1043, -0.1764], [-0.1043, -0.2437, -0.1654], [-0.1764, -0.1654, -0.3166]], "total_site_moment_bohr_magnetons": 0.0, "start_made_by": "relaxation in the learned potential PET-MAD", "start_angstrom": {"symbols": ["Ti", "Ti", "Ti", "Ti", "Ti", "Ti", "Ti", "Ti", "Ti", "Ti", "Ti", "Ti", "Ti", "Ti", "Ti", "Ti", "Ti", "Ti", "Ti", "Ti", "Ti", "Ti", "Zn", "Ti", "Ti", "Ti", "Ti", "Ti", "Ti", "Ti", "Ti", "Ti", "Ti", "Ti", "Ti", "Ti", "Ti", "Ti", "Ti", "Ti", "Ti", "Ti", "Ti", "Ti", "Ti", "Ti", "Ti", "Ti", "Ti", "Ti", "Ti", "Ti", "Ti", "Ti", "Ti", "Ti", "Ti", "Ti", "Ti", "Ti", "Ti", "Ti", "Ti", "Ti", "Ti", "Ti", "Ti", "Ti", "Ti", "Ti", "Ti", "Ti", "Ti", "Ti", "Ti", "Ti", "Ti", "Ti", "Ti", "Ti", "Ti", "Ti", "Ti", "Ti", "Ti", "Ti", "Ti", "Ti", "Ti", "Ti", "Ti", "Ti", "Ti", "Ti", "Ti", "Ti", "Ti", "Ti", "Ti", "Ti", "Ti", "Ti", "Ti", "Ti", "Ti", "Ti", "Ti", "Ti", "Ti", "Ti", "Ti", "Ti"], "cell": [[9.2738, 0.0, 0.0], [0.0, 10.582654, 0.0], [2.086605, -4.938572, 19.524311]], "positions": [[8.280522, -0.011181, 15.124006], [10.49082, 6.097989, 14.910845], [7.59412, 2.851142, 15.832905], [10.341997, -1.563663, 15.561312], [7.987193, 5.67101, 16.456004], [10.258984, 1.172253, 16.438244], [7.944575, -2.043811, 17.227321], [10.088707, 4.04858, 16.894241], [7.908564, 0.76139, 17.975803], [10.289625, -3.689653, 17.652343], [7.831105, 3.619, 18.576247], [10.225359, -0.891072, 18.443735], [7.943958, -4.106221, 19.269827], [10.219079, 1.999205, 19.117493], [1.17858, 3.623467, 0.535007], [3.437987, 9.782041, 0.22914], [1.166668, 6.595544, 1.223214], [3.576224, 2.014647, 0.972747], [1.106082, 9.392916, 1.899051], [3.449676, 4.938141, 1.645755], [1.289272, 1.719915, 2.654084], [3.469303, 7.794665, 2.365298], [1.141241, 4.534404, 3.17484], [3.384774, 0.070971, 3.090871], [1.072529, 7.216125, 3.98], [3.78106, 2.853048, 3.683344], [0.913547, -0.400085, 4.616945], [3.179818, 5.780478, 4.4162], [9.231282, 2.615654, 14.122327], [3.209933, -2.708715, 14.481167], [8.821561, 5.30695, 13.448676], [1.932011, 0.795764, 13.73794], [9.513755, -2.41779, 12.824179], [2.116788, 3.750087, 13.10034], [9.105598, 0.415076, 12.156559], [2.173017, 6.486229, 12.128747], [9.145114, 3.340027, 11.384901], [2.370164, -1.242567, 11.78258], [9.131035, 6.105845, 10.531638], [2.16281, 1.669439, 11.022857], [9.248735, -1.639238, 10.121438], [2.244455, 4.454285, 10.154689], [9.156412, 1.269132, 9.383678], [2.147121, 7.36691, 9.417408], [9.234852, 4.050608, 8.516368], [2.269178, -0.383572, 9.009204], [9.032969, 6.947111, 7.749381], [2.255722, 2.389325, 8.141528], [9.230973, -0.771158, 7.418194], [2.27969, 5.31615, 7.370487], [9.294342, 1.951158, 6.426099], [1.872676, 8.142194, 6.707312], [9.43568, 4.868472, 5.819331], [2.561429, 0.44098, 6.088647], [8.226912, 8.411559, 5.092924], [2.174287, 3.147258, 5.429589], [3.633991, -0.009233, 15.135593], [5.847493, 6.107202, 14.910812], [2.964987, 2.84724, 15.843455], [5.70893, -1.549009, 15.561102], [3.347451, 5.662923, 16.468804], [5.585772, 1.190584, 16.444365], [3.310756, -2.033241, 17.233371], [5.459601, 4.062993, 16.896045], [3.270722, 0.741864, 18.044756], [5.636537, -3.680356, 17.651031], [3.197736, 3.613404, 18.575681], [5.57661, -0.877354, 18.444361], [3.308572, -4.089722, 19.33111], [5.570351, 2.009406, 19.119803], [5.811586, 3.691993, 0.500586], [8.083512, 9.767882, 0.21861], [5.804905, 6.5629, 1.174701], [8.164031, 1.995146, 0.980458], [5.74232, 9.434837, 1.868644], [8.144538, 4.905517, 1.634708], [5.935293, 1.655896, 2.689571], [8.06747, 7.779752, 2.35758], [5.784797, 4.539032, 3.159757], [8.034918, 0.03441, 3.094454], [5.702303, 7.292254, 4.040689], [8.402287, 2.825869, 3.682733], [5.53855, -0.393161, 4.619231], [7.790111, 5.751791, 4.417094], [4.593829, 2.619008, 14.122903], [7.842684, -2.703529, 14.47336], [4.181711, 5.309002, 13.452198], [6.5684, 0.80196, 13.739701], [4.87435, -2.415105, 12.825698], [6.752768, 3.753977, 13.098114], [4.46883, 0.417484, 12.158567], [6.805754, 6.487547, 12.128168], [4.507057, 3.346075, 11.382487], [7.005821, -1.239949, 11.787986], [4.493513, 6.108784, 10.523902], [6.799357, 1.671526, 11.022288], [4.612686, -1.636991, 10.118914], [6.881536, 4.453529, 10.156547], [4.517096, 1.273991, 9.383688], [6.786973, 7.363155, 9.423067], [4.596535, 4.056839, 8.516741], [6.906317, -0.37718, 9.014358], [4.382687, 6.977167, 7.744738], [6.890776, 2.38313, 8.147269], [4.597881, -0.750625, 7.416326], [6.927748, 5.323104, 7.379715], [4.641206, 1.961862, 6.419583], [6.530397, 8.156662, 6.736524], [4.808916, 4.91139, 5.825957], [7.212586, 0.415604, 6.087294], [3.542926, 8.452535, 5.079067], [6.822177, 3.114288, 5.437944]]}, "relaxed_by_dft_angstrom": {"symbols": ["Ti", "Ti", "Ti", "Ti", "Ti", "Ti", "Ti", "Ti", "Ti", "Ti", "Ti", "Ti", "Ti", "Ti", "Ti", "Ti", "Ti", "Ti", "Ti", "Ti", "Ti", "Ti", "Zn", "Ti", "Ti", "Ti", "Ti", "Ti", "Ti", "Ti", "Ti", "Ti", "Ti", "Ti", "Ti", "Ti", "Ti", "Ti", "Ti", "Ti", "Ti", "Ti", "Ti", "Ti", "Ti", "Ti", "Ti", "Ti", "Ti", "Ti", "Ti", "Ti", "Ti", "Ti", "Ti", "Ti", "Ti", "Ti", "Ti", "Ti", "Ti", "Ti", "Ti", "Ti", "Ti", "Ti", "Ti", "Ti", "Ti", "Ti", "Ti", "Ti", "Ti", "Ti", "Ti", "Ti", "Ti", "Ti", "Ti", "Ti", "Ti", "Ti", "Ti", "Ti", "Ti", "Ti", "Ti", "Ti", "Ti", "Ti", "Ti", "Ti", "Ti", "Ti", "Ti", "Ti", "Ti", "Ti", "Ti", "Ti", "Ti", "Ti", "Ti", "Ti", "Ti", "Ti", "Ti", "Ti", "Ti", "Ti", "Ti", "Ti"], "cell": [[9.2738, 0.0, 0.0], [0.0, 10.582654, 0.0], [2.086605, -4.938572, 19.524311]], "positions": [[8.282592, -0.011239, 15.123043], [10.498345, 6.095908, 14.907095], [7.594663, 2.846718, 15.840362], [10.338374, -1.565433, 15.557868], [7.988924, 5.669111, 16.448362], [10.257409, 1.173208, 16.44557], [7.943256, -2.039334, 17.229183], [10.089387, 4.047832, 16.888804], [7.908077, 0.762406, 17.985715], [10.287521, -3.693712, 17.64842], [7.835633, 3.633406, 18.578812], [10.221505, -0.888707, 18.425217], [7.940628, -4.103433, 19.27772], [10.210457, 2.015925, 19.118465], [1.166332, 3.615327, 0.519173], [3.436348, 9.785511, 0.23292], [1.170316, 6.609605, 1.217762], [3.580661, 2.02383, 0.963716], [1.094397, 9.405222, 1.904927], [3.43506, 4.941125, 1.651316], [1.294513, 1.715358, 2.65633], [3.461318, 7.799111, 2.380306], [1.152193, 4.511079, 3.185961], [3.388997, 0.06195, 3.083979], [1.059531, 7.181098, 3.976144], [3.784035, 2.842912, 3.694368], [0.916622, -0.39971, 4.614105], [3.205471, 5.774886, 4.41783], [9.232372, 2.614022, 14.123477], [3.213185, -2.70944, 14.483101], [8.825048, 5.30671, 13.449411], [1.93172, 0.801897, 13.740326], [9.51211, -2.418408, 12.822394], [2.120458, 3.75576, 13.101585], [9.111048, 0.419224, 12.154185], [2.172618, 6.487499, 12.127539], [9.150113, 3.345786, 11.385968], [2.37005, -1.237128, 11.783512], [9.134748, 6.108044, 10.527752], [2.168593, 1.676431, 11.016545], [9.247898, -1.63897, 10.118765], [2.247852, 4.460331, 10.146854], [9.160683, 1.273833, 9.378046], [2.150388, 7.369452, 9.415907], [9.235905, 4.051443, 8.519699], [2.26805, -0.378125, 9.008146], [9.03634, 6.947928, 7.748092], [2.263068, 2.394222, 8.136604], [9.235405, -0.766842, 7.4175], [2.276253, 5.308668, 7.36701], [9.292275, 1.963017, 6.427535], [1.86835, 8.145103, 6.701939], [9.433756, 4.865518, 5.791548], [2.565791, 0.433455, 6.080474], [8.237309, 8.407961, 5.099902], [2.174028, 3.153642, 5.389125], [3.631986, -0.01587, 15.139177], [5.854108, 6.102056, 14.90894], [2.966418, 2.849119, 15.851172], [5.709048, -1.55379, 15.554535], [3.348153, 5.662793, 16.464172], [5.589328, 1.180924, 16.448528], [3.312873, -2.032284, 17.221084], [5.460884, 4.05577, 16.89476], [3.26878, 0.747986, 18.050651], [5.640787, -3.690769, 17.647204], [3.192465, 3.633921, 18.566842], [5.580565, -0.876062, 18.433509], [3.305351, -4.096725, 19.314566], [5.574635, 2.028914, 19.115503], [5.80197, 3.696561, 0.509675], [8.078541, 9.780776, 0.233637], [5.805381, 6.555691, 1.19139], [8.160171, 2.002289, 0.981038], [5.733968, 9.426233, 1.872204], [8.148234, 4.909712, 1.641299], [5.923885, 1.645707, 2.677269], [8.049629, 7.784916, 2.360481], [5.785875, 4.532937, 3.144248], [8.02767, 0.030815, 3.098275], [5.700466, 7.301769, 4.063262], [8.3751, 2.823165, 3.686985], [5.5418, -0.39403, 4.623433], [7.772376, 5.751388, 4.422321], [4.594352, 2.613769, 14.126002], [7.845554, -2.704265, 14.474663], [4.187296, 5.307583, 13.44995], [6.567005, 0.801369, 13.743879], [4.873736, -2.417942, 12.823076], [6.756745, 3.755058, 13.102951], [4.473945, 0.420198, 12.160387], [6.80871, 6.487263, 12.130028], [4.508842, 3.346724, 11.386757], [7.006892, -1.236497, 11.789001], [4.49493, 6.111393, 10.529991], [6.804983, 1.677591, 11.018523], [4.612733, -1.633312, 10.117448], [6.885868, 4.457284, 10.157416], [4.5195, 1.27443, 9.383865], [6.786623, 7.364158, 9.426538], [4.605654, 4.063687, 8.518543], [6.905905, -0.374709, 9.01245], [4.383212, 6.969448, 7.74314], [6.890242, 2.386979, 8.144545], [4.596118, -0.759107, 7.424723], [6.928821, 5.318027, 7.38249], [4.648272, 1.952875, 6.421384], [6.534436, 8.152438, 6.749055], [4.79844, 4.90431, 5.849715], [7.217044, 0.407467, 6.090879], [3.542384, 8.456088, 5.099648], [6.811844, 3.087267, 5.4276]]}}, {"cell": "Σ13(31-40) tilt boundary with one Zn", "site": "in place of one Ti, 0.1 Å from site 9, 12 neighbours at 2.69–3.19 Å and the next at 3.99", "energy_from_the_grain_eV": -0.122, "k_mesh": [4, 3, 2], "energy_eV": -281300.65956204245, "stress_GPa": [[-3.0919, -0.008, -0.1824], [-0.008, -0.2117, 0.0798], [-0.1824, 0.0798, -0.3334]], "total_site_moment_bohr_magnetons": 0.0, "start_made_by": "relaxation in the learned potential PET-MAD", "start_angstrom": {"symbols": ["Ti", "Ti", "Ti", "Ti", "Ti", "Ti", "Ti", "Ti", "Ti", "Ti", "Ti", "Ti", "Ti", "Ti", "Ti", "Ti", "Ti", "Ti", "Ti", "Ti", "Ti", "Ti", "Ti", "Ti", "Ti", "Ti", "Ti", "Ti", "Ti", "Ti", "Ti", "Ti", "Ti", "Ti", "Ti", "Zn", "Ti", "Ti", "Ti", "Ti", "Ti", "Ti", "Ti", "Ti", "Ti", "Ti", "Ti", "Ti", "Ti", "Ti", "Ti", "Ti", "Ti", "Ti", "Ti", "Ti", "Ti", "Ti", "Ti", "Ti", "Ti", "Ti", "Ti", "Ti", "Ti", "Ti", "Ti", "Ti", "Ti", "Ti", "Ti", "Ti", "Ti", "Ti", "Ti", "Ti", "Ti", "Ti", "Ti", "Ti", "Ti", "Ti", "Ti", "Ti", "Ti", "Ti", "Ti", "Ti", "Ti", "Ti", "Ti", "Ti", "Ti", "Ti", "Ti", "Ti", "Ti", "Ti", "Ti", "Ti", "Ti", "Ti", "Ti", "Ti", "Ti", "Ti", "Ti", "Ti", "Ti", "Ti", "Ti", "Ti"], "cell": [[9.2738, 0.0, 0.0], [0.0, 10.582654, 0.0], [2.086605, -4.938572, 19.524311]], "positions": [[8.284586, -0.016124, 15.108618], [10.472561, 6.13461, 14.910573], [7.625441, 2.841477, 15.845106], [10.363559, -1.563559, 15.519036], [7.999215, 5.66532, 16.438977], [10.254615, 1.182263, 16.406562], [7.955717, -2.044296, 17.187535], [10.105851, 4.072968, 16.875658], [7.916046, 0.76101, 17.979918], [10.288772, -3.6916, 17.6532], [7.834758, 3.660485, 18.556876], [10.229427, -0.885695, 18.394482], [7.951875, -4.083668, 19.301255], [10.21606, 2.042791, 19.080286], [1.180058, 3.671364, 0.468749], [3.446974, 9.791117, 0.24528], [1.170758, 6.59978, 1.1545], [3.55806, 2.044808, 0.992907], [1.108276, 9.406157, 1.888335], [3.482544, 4.943723, 1.570535], [1.297856, 1.653737, 2.672005], [3.44338, 7.751767, 2.365153], [1.144298, 4.538356, 3.145563], [3.394699, 0.035391, 3.116431], [1.052846, 7.288168, 4.024252], [3.788168, 2.860519, 3.717254], [0.896262, -0.386164, 4.64361], [3.120802, 5.728186, 4.441227], [9.27948, 2.625925, 14.11501], [3.220462, -2.745069, 14.450931], [8.84441, 5.281879, 13.434936], [1.946551, 0.792342, 13.710217], [9.487059, -2.397566, 12.789491], [2.140311, 3.821305, 13.04429], [9.104626, 0.410702, 12.147733], [2.166948, 6.474474, 12.181209], [9.12211, 3.305245, 11.389125], [2.350976, -1.329123, 11.749607], [9.156079, 6.140064, 10.598928], [2.157942, 1.683767, 11.036695], [9.200885, -1.595971, 10.099339], [2.238386, 4.431763, 10.230142], [9.151339, 1.290766, 9.36569], [2.145993, 7.42027, 9.502566], [9.234959, 4.084537, 8.560193], [2.265276, -0.383016, 9.054698], [9.028064, 6.966419, 7.810228], [2.246791, 2.415037, 8.168962], [9.248625, -0.750943, 7.405543], [2.282323, 5.325829, 7.450724], [9.263522, 1.986183, 6.450922], [1.884537, 8.138671, 6.763817], [9.470569, 4.931398, 5.846667], [2.553531, 0.418299, 6.12291], [8.18468, 8.408971, 5.110513], [2.161531, 3.109397, 5.439055], [3.630075, -0.039686, 15.114216], [5.852314, 6.107855, 14.911667], [2.961976, 2.86029, 15.808407], [5.712674, -1.566113, 15.513869], [3.352729, 5.67553, 16.428082], [5.618895, 1.167863, 16.406808], [3.32091, -2.048128, 17.182618], [5.455462, 4.048915, 16.861294], [3.279709, 0.773572, 17.977269], [5.651968, -3.700829, 17.656593], [3.200028, 3.656502, 18.548382], [5.589195, -0.890696, 18.395196], [3.31422, -4.083593, 19.297149], [5.582898, 2.036844, 19.080308], [5.816579, 3.669331, 0.467132], [8.085077, 9.792147, 0.249219], [5.808244, 6.596092, 1.159821], [8.196029, 2.049154, 0.993158], [5.742376, 9.405232, 1.891391], [8.119129, 4.94593, 1.56644], [5.932237, 1.649916, 2.67464], [8.07847, 7.756579, 2.365268], [5.779275, 4.533704, 3.145815], [8.033123, 0.037626, 3.111176], [5.687759, 7.276963, 4.033545], [8.425197, 2.862639, 3.709403], [5.536529, -0.397836, 4.643589], [7.768948, 5.729186, 4.426566], [4.583157, 2.576539, 14.09781], [7.867265, -2.713945, 14.456385], [4.237482, 5.251841, 13.448494], [6.574277, 0.792987, 13.708985], [4.864145, -2.42283, 12.788093], [6.769608, 3.728787, 13.132446], [4.445661, 0.37302, 12.145232], [6.806219, 6.465554, 12.142281], [4.539356, 3.292408, 11.398095], [6.999369, -1.250869, 11.794785], [4.447604, 6.098131, 10.630462], [6.795317, 1.622347, 11.006861], [4.63263, -1.613048, 10.098694], [6.88106, 4.478307, 10.173957], [4.50775, 1.277636, 9.373863], [6.764125, 7.313952, 9.455127], [4.589124, 4.081162, 8.56354], [6.89518, -0.374857, 8.969589], [4.380728, 6.956196, 7.823493], [6.878602, 2.415856, 8.169249], [4.567243, -0.773157, 7.417452], [6.934802, 5.306464, 7.373646], [4.635723, 1.959409, 6.453623], [6.515623, 8.139695, 6.764185], [4.80175, 4.911252, 5.852428], [7.204045, 0.41688, 6.110214], [3.549139, 8.409512, 5.110805], [6.788057, 3.095816, 5.424407]]}, "relaxed_by_dft_angstrom": {"symbols": ["Ti", "Ti", "Ti", "Ti", "Ti", "Ti", "Ti", "Ti", "Ti", "Ti", "Ti", "Ti", "Ti", "Ti", "Ti", "Ti", "Ti", "Ti", "Ti", "Ti", "Ti", "Ti", "Ti", "Ti", "Ti", "Ti", "Ti", "Ti", "Ti", "Ti", "Ti", "Ti", "Ti", "Ti", "Ti", "Zn", "Ti", "Ti", "Ti", "Ti", "Ti", "Ti", "Ti", "Ti", "Ti", "Ti", "Ti", "Ti", "Ti", "Ti", "Ti", "Ti", "Ti", "Ti", "Ti", "Ti", "Ti", "Ti", "Ti", "Ti", "Ti", "Ti", "Ti", "Ti", "Ti", "Ti", "Ti", "Ti", "Ti", "Ti", "Ti", "Ti", "Ti", "Ti", "Ti", "Ti", "Ti", "Ti", "Ti", "Ti", "Ti", "Ti", "Ti", "Ti", "Ti", "Ti", "Ti", "Ti", "Ti", "Ti", "Ti", "Ti", "Ti", "Ti", "Ti", "Ti", "Ti", "Ti", "Ti", "Ti", "Ti", "Ti", "Ti", "Ti", "Ti", "Ti", "Ti", "Ti", "Ti", "Ti", "Ti", "Ti"], "cell": [[9.2738, 0.0, 0.0], [0.0, 10.582654, 0.0], [2.086605, -4.938572, 19.524311]], "positions": [[8.273346, -0.006606, 15.127882], [10.486283, 6.126672, 14.874654], [7.635027, 2.846547, 15.856834], [10.350686, -1.583242, 15.509069], [7.999285, 5.669159, 16.443952], [10.26407, 1.174717, 16.404891], [7.94392, -2.050096, 17.176905], [10.110517, 4.069375, 16.877112], [7.919192, 0.760686, 17.984654], [10.286882, -3.688955, 17.649809], [7.837237, 3.660228, 18.559096], [10.228108, -0.891145, 18.379503], [7.952195, -4.084537, 19.299282], [10.218319, 2.044989, 19.084371], [1.179758, 3.664781, 0.457095], [3.4493, 9.791875, 0.24779], [1.171792, 6.595554, 1.157314], [3.554611, 2.044741, 0.985124], [1.114132, 9.401182, 1.88712], [3.478574, 4.935084, 1.562057], [1.296761, 1.649615, 2.661174], [3.445701, 7.746904, 2.363883], [1.140556, 4.531473, 3.143062], [3.397987, 0.03381, 3.116742], [1.05933, 7.289693, 4.032751], [3.787865, 2.859757, 3.718226], [0.897225, -0.38493, 4.643943], [3.127413, 5.72674, 4.425728], [9.292043, 2.622156, 14.119994], [3.225618, -2.753735, 14.422874], [8.823439, 5.274825, 13.463137], [1.941976, 0.785534, 13.701653], [9.435603, -2.399945, 12.776792], [2.133637, 3.850893, 13.034503], [9.088766, 0.406733, 12.155124], [2.180749, 6.489783, 12.211772], [9.107844, 3.302422, 11.392197], [2.344284, -1.315698, 11.749766], [9.174317, 6.14093, 10.634535], [2.149537, 1.669914, 11.042048], [9.19555, -1.581245, 10.091957], [2.25266, 4.432369, 10.228553], [9.145929, 1.28173, 9.367845], [2.137015, 7.412383, 9.501128], [9.226734, 4.097167, 8.570257], [2.261107, -0.373103, 9.029736], [9.039491, 6.969379, 7.8038], [2.24401, 2.419961, 8.17312], [9.23167, -0.751044, 7.403335], [2.291455, 5.330061, 7.456357], [9.267689, 2.000246, 6.454877], [1.904035, 8.144034, 6.773141], [9.478377, 4.92709, 5.850312], [2.55276, 0.422346, 6.12986], [8.186574, 8.404238, 5.11038], [2.167453, 3.106999, 5.442379], [3.616189, -0.034849, 15.115043], [5.858241, 6.1122, 14.939216], [2.951587, 2.854792, 15.801884], [5.713237, -1.561099, 15.491504], [3.346831, 5.679637, 16.417619], [5.619475, 1.176829, 16.409545], [3.325186, -2.045541, 17.172433], [5.454708, 4.050384, 16.852873], [3.280332, 0.766729, 17.983818], [5.650207, -3.705704, 17.658303], [3.207217, 3.656795, 18.544378], [5.590055, -0.88561, 18.382819], [3.307761, -4.087575, 19.287942], [5.585048, 2.034903, 19.081223], [5.814571, 3.663324, 0.46272], [8.088329, 9.789223, 0.247364], [5.807878, 6.590567, 1.165059], [8.196655, 2.047746, 0.986743], [5.747068, 9.399498, 1.895682], [8.117985, 4.938119, 1.555126], [5.933639, 1.651136, 2.664165], [8.07962, 7.749409, 2.365582], [5.777404, 4.535324, 3.144527], [8.036835, 0.033649, 3.107542], [5.693892, 7.283509, 4.049934], [8.421249, 2.858067, 3.71034], [5.537981, -0.383526, 4.645868], [7.778651, 5.72404, 4.415027], [4.564621, 2.56306, 14.107316], [7.863596, -2.682852, 14.448213], [4.266646, 5.255234, 13.447261], [6.568884, 0.795594, 13.708206], [4.844943, -2.426618, 12.780635], [6.772111, 3.707863, 13.16498], [4.44242, 0.371501, 12.138142], [6.810459, 6.458448, 12.144397], [4.545654, 3.278382, 11.412587], [6.977294, -1.244763, 11.780704], [4.445079, 6.099755, 10.641394], [6.794276, 1.624561, 11.00701], [4.624196, -1.625501, 10.0802], [6.8807, 4.488078, 10.187515], [4.505624, 1.274997, 9.371526], [6.781609, 7.314984, 9.481166], [4.599648, 4.070966, 8.54839], [6.89047, -0.375023, 8.978875], [4.397219, 6.951447, 7.840869], [6.889164, 2.414215, 8.177154], [4.570798, -0.763692, 7.404389], [6.940975, 5.320713, 7.360241], [4.636938, 1.969173, 6.463908], [6.536789, 8.15185, 6.791351], [4.796057, 4.917081, 5.855849], [7.20658, 0.424371, 6.106078], [3.547742, 8.409614, 5.106246], [6.783781, 3.098574, 5.426912]]}}, {"cell": "Σ13(31-40) tilt boundary with one Zn", "site": "in place of one Ti, 0.0 Å from site 17, 12 neighbours at 2.69–3.06 Å and the next at 4.10", "energy_from_the_grain_eV": 0.03, "k_mesh": [4, 3, 2], "energy_eV": -281300.5175895363, "stress_GPa": [[-2.8893, -0.0116, -0.2517], [-0.0116, -0.0708, -0.0531], [-0.2517, -0.0531, -0.6711]], "total_site_moment_bohr_magnetons": 0.0, "start_made_by": "relaxation in the learned potential PET-MAD", "start_angstrom": {"symbols": ["Ti", "Ti", "Ti", "Ti", "Zn", "Ti", "Ti", "Ti", "Ti", "Ti", "Ti", "Ti", "Ti", "Ti", "Ti", "Ti", "Ti", "Ti", "Ti", "Ti", "Ti", "Ti", "Ti", "Ti", "Ti", "Ti", "Ti", "Ti", "Ti", "Ti", "Ti", "Ti", "Ti", "Ti", "Ti", "Ti", "Ti", "Ti", "Ti", "Ti", "Ti", "Ti", "Ti", "Ti", "Ti", "Ti", "Ti", "Ti", "Ti", "Ti", "Ti", "Ti", "Ti", "Ti", "Ti", "Ti", "Ti", "Ti", "Ti", "Ti", "Ti", "Ti", "Ti", "Ti", "Ti", "Ti", "Ti", "Ti", "Ti", "Ti", "Ti", "Ti", "Ti", "Ti", "Ti", "Ti", "Ti", "Ti", "Ti", "Ti", "Ti", "Ti", "Ti", "Ti", "Ti", "Ti", "Ti", "Ti", "Ti", "Ti", "Ti", "Ti", "Ti", "Ti", "Ti", "Ti", "Ti", "Ti", "Ti", "Ti", "Ti", "Ti", "Ti", "Ti", "Ti", "Ti", "Ti", "Ti", "Ti", "Ti", "Ti", "Ti"], "cell": [[9.2738, 0.0, 0.0], [0.0, 10.582654, 0.0], [2.086605, -4.938572, 19.524311]], "positions": [[8.253874, -0.003631, 15.143418], [10.433385, 6.145446, 14.949893], [7.674433, 2.973443, 15.779457], [10.361269, -1.496863, 15.520002], [7.976564, 5.767451, 16.529324], [10.241425, 1.252556, 16.412102], [7.948465, -2.016546, 17.185547], [10.138157, 4.129135, 16.941613], [7.916367, 0.817099, 17.969114], [10.280726, -3.666628, 17.675189], [7.866309, 3.717692, 18.569478], [10.219908, -0.847344, 18.380091], [7.947005, -4.118442, 19.301376], [10.227793, 2.077316, 19.083163], [1.180774, 3.67223, 0.451301], [3.452175, 9.811101, 0.272805], [1.178517, 6.593007, 1.153264], [3.56322, 2.06314, 0.974613], [1.121307, 9.381072, 1.910704], [3.4894, 4.951948, 1.555142], [1.293641, 1.62755, 2.649677], [3.451201, 7.745556, 2.367667], [1.152864, 4.51238, 3.126883], [3.405604, 0.034659, 3.117105], [1.053551, 7.252813, 4.023491], [3.793256, 2.850189, 3.701956], [0.906393, -0.413468, 4.645332], [3.132737, 5.706042, 4.420165], [9.203859, 2.552585, 14.056546], [3.196874, -2.696142, 14.466527], [8.743017, 5.261053, 13.551411], [1.956085, 0.823532, 13.71391], [9.49249, -2.453676, 12.850803], [2.093386, 3.785707, 13.123581], [9.104102, 0.374039, 12.164583], [2.156161, 6.473412, 12.143952], [9.145256, 3.336143, 11.376169], [2.357451, -1.250864, 11.79541], [9.118249, 6.074013, 10.561118], [2.150036, 1.659563, 11.029338], [9.24247, -1.67457, 10.138816], [2.24142, 4.44958, 10.152983], [9.148937, 1.242234, 9.385473], [2.140029, 7.336825, 9.439484], [9.22881, 4.030603, 8.531324], [2.260647, -0.405183, 9.026586], [9.024505, 6.928751, 7.780832], [2.243929, 2.364578, 8.160242], [9.225784, -0.798436, 7.431603], [2.288588, 5.285337, 7.378894], [9.272503, 1.933825, 6.445541], [1.879103, 8.118711, 6.743926], [9.455646, 4.884459, 5.823742], [2.564618, 0.3874, 6.11815], [8.188293, 8.39317, 5.1043], [2.160288, 3.069257, 5.421092], [3.639144, 0.018426, 15.137084], [5.865267, 6.150693, 14.920745], [2.995807, 2.888395, 15.842886], [5.702378, -1.515943, 15.537033], [3.347933, 5.695736, 16.454755], [5.631114, 1.2712, 16.405712], [3.308412, -2.033841, 17.202238], [5.515302, 4.126147, 16.903362], [3.284713, 0.783792, 17.972927], [5.637607, -3.660121, 17.667679], [3.230306, 3.664254, 18.553813], [5.596564, -0.843345, 18.374977], [3.312048, -4.076444, 19.298229], [5.596682, 2.078266, 19.088244], [5.81773, 3.666555, 0.435596], [8.114329, 9.801388, 0.277576], [5.816129, 6.596393, 1.148617], [8.185354, 2.06439, 0.976793], [5.754275, 9.396437, 1.877167], [8.122266, 4.947363, 1.558101], [5.932667, 1.634226, 2.660809], [8.081984, 7.745365, 2.370754], [5.787702, 4.51297, 3.12332], [8.040292, 0.033748, 3.118659], [5.690585, 7.256653, 4.022902], [8.436348, 2.848247, 3.706011], [5.5429, -0.419279, 4.638889], [7.767447, 5.706093, 4.421792], [4.594537, 2.635985, 14.115193], [7.845442, -2.712649, 14.526799], [4.177293, 5.317475, 13.464884], [6.577574, 0.809283, 13.723728], [4.868124, -2.426105, 12.828681], [6.739874, 3.734654, 13.025838], [4.470609, 0.403109, 12.157847], [6.810858, 6.482277, 12.166915], [4.483301, 3.324473, 11.388595], [6.999003, -1.253626, 11.798527], [4.489841, 6.090251, 10.55406], [6.797266, 1.658097, 11.018008], [4.604691, -1.659707, 10.127495], [6.870289, 4.436212, 10.150935], [4.50827, 1.249687, 9.388218], [6.780983, 7.3431, 9.440863], [4.589544, 4.029917, 8.526494], [6.900589, -0.405148, 9.025528], [4.387943, 6.931295, 7.778218], [6.882863, 2.362917, 8.152792], [4.590282, -0.791703, 7.428424], [6.923788, 5.286552, 7.384566], [4.634477, 1.936428, 6.441469], [6.515936, 8.118864, 6.743262], [4.822429, 4.888436, 5.820101], [7.201041, 0.386198, 6.114912], [3.546767, 8.394517, 5.101729], [6.798745, 3.071136, 5.420258]]}, "relaxed_by_dft_angstrom": {"symbols": ["Ti", "Ti", "Ti", "Ti", "Zn", "Ti", "Ti", "Ti", "Ti", "Ti", "Ti", "Ti", "Ti", "Ti", "Ti", "Ti", "Ti", "Ti", "Ti", "Ti", "Ti", "Ti", "Ti", "Ti", "Ti", "Ti", "Ti", "Ti", "Ti", "Ti", "Ti", "Ti", "Ti", "Ti", "Ti", "Ti", "Ti", "Ti", "Ti", "Ti", "Ti", "Ti", "Ti", "Ti", "Ti", "Ti", "Ti", "Ti", "Ti", "Ti", "Ti", "Ti", "Ti", "Ti", "Ti", "Ti", "Ti", "Ti", "Ti", "Ti", "Ti", "Ti", "Ti", "Ti", "Ti", "Ti", "Ti", "Ti", "Ti", "Ti", "Ti", "Ti", "Ti", "Ti", "Ti", "Ti", "Ti", "Ti", "Ti", "Ti", "Ti", "Ti", "Ti", "Ti", "Ti", "Ti", "Ti", "Ti", "Ti", "Ti", "Ti", "Ti", "Ti", "Ti", "Ti", "Ti", "Ti", "Ti", "Ti", "Ti", "Ti", "Ti", "Ti", "Ti", "Ti", "Ti", "Ti", "Ti", "Ti", "Ti", "Ti", "Ti"], "cell": [[9.2738, 0.0, 0.0], [0.0, 10.582654, 0.0], [2.086605, -4.938572, 19.524311]], "positions": [[8.240865, -0.001906, 15.146045], [10.449628, 6.146102, 14.953476], [7.664594, 2.914561, 15.792693], [10.362076, -1.507076, 15.504654], [8.000083, 5.711073, 16.470489], [10.254599, 1.229074, 16.411025], [7.951814, -2.019885, 17.173181], [10.133025, 4.114121, 16.930356], [7.919909, 0.80663, 17.967795], [10.285258, -3.692177, 17.655649], [7.860071, 3.719746, 18.568765], [10.231437, -0.86025, 18.375219], [7.967451, -4.118162, 19.317121], [10.233659, 2.062678, 19.078668], [1.189952, 3.66767, 0.455831], [3.443626, 9.802114, 0.280974], [1.183307, 6.598091, 1.153718], [3.572607, 2.064199, 0.980107], [1.123578, 9.386804, 1.921822], [3.496839, 4.950451, 1.55099], [1.29896, 1.626051, 2.639185], [3.45144, 7.743869, 2.372636], [1.156435, 4.51625, 3.12736], [3.408063, 0.03884, 3.123382], [1.053409, 7.252684, 4.033977], [3.789699, 2.851067, 3.698169], [0.909313, -0.405706, 4.648316], [3.12789, 5.705772, 4.424848], [9.216872, 2.567328, 14.089606], [3.187833, -2.678214, 14.439331], [8.75013, 5.274745, 13.538325], [1.958575, 0.829493, 13.711939], [9.484746, -2.452819, 12.834962], [2.091869, 3.786119, 13.124434], [9.096264, 0.38315, 12.163894], [2.15726, 6.474653, 12.14452], [9.142514, 3.331564, 11.388947], [2.348206, -1.244635, 11.783152], [9.110321, 6.074582, 10.566137], [2.141699, 1.660296, 11.024111], [9.226779, -1.66602, 10.137575], [2.235498, 4.450227, 10.152359], [9.141713, 1.244567, 9.387392], [2.132245, 7.343277, 9.446469], [9.222538, 4.032629, 8.535642], [2.25211, -0.402215, 9.020621], [9.024335, 6.930047, 7.784639], [2.241564, 2.3704, 8.15972], [9.21593, -0.79385, 7.428521], [2.284893, 5.290776, 7.384225], [9.271397, 1.940008, 6.44852], [1.884566, 8.121843, 6.753322], [9.452673, 4.886783, 5.827128], [2.56264, 0.390302, 6.119983], [8.186467, 8.393983, 5.102864], [2.156954, 3.071057, 5.423064], [3.629199, 0.024471, 15.148549], [5.848276, 6.183803, 14.926941], [2.97836, 2.892225, 15.847453], [5.699814, -1.515351, 15.526555], [3.364877, 5.69887, 16.453925], [5.620644, 1.266944, 16.414661], [3.313235, -2.054589, 17.188223], [5.50295, 4.122685, 16.880687], [3.289731, 0.775657, 17.984952], [5.690759, -3.674114, 17.644379], [3.229662, 3.656574, 18.555839], [5.597041, -0.853842, 18.373044], [3.332475, -4.074686, 19.278288], [5.603738, 2.065133, 19.090757], [5.826592, 3.665533, 0.437379], [8.128071, 9.791173, 0.293121], [5.823706, 6.59564, 1.150887], [8.202368, 2.060883, 0.981643], [5.755494, 9.391628, 1.896947], [8.131289, 4.943349, 1.552308], [5.941117, 1.641838, 2.664472], [8.089062, 7.742449, 2.373815], [5.792462, 4.513417, 3.120515], [8.042817, 0.037293, 3.128761], [5.690539, 7.256564, 4.025285], [8.439377, 2.848938, 3.702476], [5.543041, -0.412138, 4.642036], [7.763531, 5.705629, 4.422291], [4.597883, 2.638055, 14.127369], [7.841532, -2.712473, 14.521637], [4.183967, 5.314386, 13.457934], [6.575256, 0.827761, 13.718391], [4.854565, -2.416343, 12.820512], [6.744021, 3.758977, 13.051506], [4.458102, 0.406438, 12.154839], [6.804938, 6.498121, 12.164842], [4.480165, 3.321318, 11.398801], [6.987427, -1.242766, 11.801177], [4.480468, 6.089915, 10.551871], [6.790123, 1.665734, 11.015647], [4.595314, -1.658172, 10.12391], [6.861599, 4.438318, 10.159915], [4.500707, 1.251985, 9.388954], [6.777758, 7.343948, 9.446317], [4.587691, 4.031703, 8.526389], [6.891709, -0.401465, 9.026143], [4.387815, 6.934513, 7.784184], [6.879494, 2.365152, 8.154774], [4.583651, -0.785574, 7.423997], [6.919391, 5.291001, 7.387476], [4.63332, 1.945085, 6.438313], [6.519579, 8.121446, 6.750587], [4.819669, 4.893281, 5.820367], [7.199768, 0.388555, 6.115664], [3.546981, 8.394849, 5.100939], [6.797203, 3.072009, 5.420723]]}}, {"cell": "Σ13(31-40) tilt boundary with one Zn", "site": "interstitial, 12 neighbours at 2.54–3.33 Å and the next at 3.86", "energy_from_the_grain_eV": 0.403, "k_mesh": [4, 3, 2], "energy_eV": -283804.45207086595, "stress_GPa": [[-3.6426, 0.0151, -0.2798], [0.0151, -1.2665, -0.2381], [-0.2798, -0.2381, -2.0631]], "total_site_moment_bohr_magnetons": 0.0, "start_made_by": "relaxation in the learned potential PET-MAD", "start_angstrom": {"symbols": ["Ti", "Ti", "Ti", "Ti", "Ti", "Ti", "Ti", "Ti", "Ti", "Ti", "Ti", "Ti", "Ti", "Ti", "Ti", "Ti", "Ti", "Ti", "Ti", "Ti", "Ti", "Ti", "Ti", "Ti", "Ti", "Ti", "Ti", "Ti", "Ti", "Ti", "Ti", "Ti", "Ti", "Ti", "Ti", "Ti", "Ti", "Ti", "Ti", "Ti", "Ti", "Ti", "Ti", "Ti", "Ti", "Ti", "Ti", "Ti", "Ti", "Ti", "Ti", "Ti", "Ti", "Ti", "Ti", "Ti", "Ti", "Ti", "Ti", "Ti", "Ti", "Ti", "Ti", "Ti", "Ti", "Ti", "Ti", "Ti", "Ti", "Ti", "Ti", "Ti", "Ti", "Ti", "Ti", "Ti", "Ti", "Ti", "Ti", "Ti", "Ti", "Ti", "Ti", "Ti", "Ti", "Ti", "Ti", "Ti", "Ti", "Ti", "Ti", "Ti", "Ti", "Ti", "Ti", "Ti", "Ti", "Ti", "Ti", "Ti", "Ti", "Ti", "Ti", "Ti", "Ti", "Ti", "Ti", "Ti", "Ti", "Ti", "Ti", "Ti", "Zn"], "cell": [[9.2738, 0.0, 0.0], [0.0, 10.582654, 0.0], [2.086605, -4.938572, 19.524311]], "positions": [[8.181189, 0.042865, 15.084099], [10.341962, 6.53696, 14.944151], [7.750979, 2.950346, 15.856688], [10.302723, -1.339253, 15.498159], [8.037667, 5.66267, 16.423809], [10.174616, 1.364566, 16.365805], [7.956438, -2.063249, 17.129902], [10.23632, 4.102823, 17.41232], [7.936085, 0.789436, 17.930193], [10.269211, -3.626437, 17.735562], [7.836455, 3.644647, 18.626618], [10.213238, -0.843553, 18.376298], [7.963035, -4.100155, 19.269001], [10.268405, 2.024495, 19.150754], [1.167531, 3.633814, 0.437658], [3.49413, 9.825068, 0.319794], [1.192719, 6.52338, 1.201964], [3.556469, 2.055863, 0.975803], [1.135057, 9.374263, 1.968658], [3.489318, 4.914352, 1.535347], [1.286289, 1.595647, 2.658937], [3.450053, 7.726878, 2.32936], [1.157252, 4.454279, 3.11137], [3.406555, 0.027339, 3.144114], [1.04602, 7.210006, 4.034211], [3.794586, 2.828402, 3.692521], [0.906861, -0.443016, 4.647617], [3.13153, 5.684514, 4.374937], [10.23327, 3.916441, 14.933402], [3.156706, -2.606392, 14.43209], [8.815153, 5.365436, 13.295084], [1.818858, 0.881595, 13.690629], [9.451724, -2.373991, 12.77672], [2.096125, 3.603527, 12.681722], [9.083856, 0.305181, 11.966401], [2.049922, 6.463096, 12.143252], [9.11341, 3.30187, 11.153993], [2.316406, -1.241401, 11.770797], [9.084871, 6.062188, 10.462658], [2.150256, 1.606879, 10.892938], [9.203269, -1.727742, 10.058561], [2.217996, 4.416215, 10.053249], [9.119492, 1.20518, 9.283019], [2.12679, 7.316555, 9.402723], [9.200604, 4.017406, 8.438578], [2.235036, -0.441306, 8.968978], [9.00206, 6.902599, 7.727802], [2.230812, 2.350419, 8.099778], [9.207619, -0.838719, 7.374808], [2.275099, 5.271503, 7.31696], [9.259016, 1.902815, 6.391753], [1.87392, 8.09155, 6.723356], [9.446305, 4.861967, 5.780538], [2.549356, 0.361933, 6.114704], [8.160627, 8.362441, 5.080618], [2.156066, 3.037409, 5.393036], [3.60546, 0.047637, 15.135345], [5.775913, 6.124329, 14.916716], [3.150856, 2.740817, 16.223586], [5.661157, -1.538034, 15.528236], [3.283913, 5.642701, 16.465275], [5.644228, 1.238786, 16.351733], [3.278248, -2.093938, 17.175479], [5.555672, 4.135955, 16.907134], [3.28147, 0.683279, 17.982901], [5.640184, -3.695693, 17.649131], [3.320585, 3.685875, 18.762625], [5.598452, -0.894189, 18.357169], [3.306854, -4.109251, 19.304914], [5.592359, 2.015162, 19.054607], [5.8194, 3.659793, 0.416018], [8.096117, 9.799509, 0.417924], [5.811916, 6.550647, 1.155682], [8.184893, 2.059708, 1.016881], [5.754707, 9.36932, 1.946994], [8.122028, 4.917596, 1.575265], [5.917111, 1.596136, 2.642931], [8.087716, 7.728305, 2.381371], [5.782949, 4.468061, 3.107922], [8.030433, 0.023002, 3.175105], [5.675454, 7.219428, 4.013702], [8.422649, 2.82626, 3.704136], [5.53263, -0.433439, 4.653654], [7.758794, 5.682278, 4.394528], [4.460705, 2.65525, 14.110086], [7.757238, -2.664303, 14.406204], [4.009542, 5.307454, 13.510681], [6.446242, 0.761684, 13.672189], [4.802577, -2.432533, 12.8007], [6.631382, 3.826003, 13.146442], [4.389513, 0.419081, 12.155182], [6.735564, 6.470354, 12.093357], [4.51566, 3.292787, 11.345404], [6.923286, -1.262547, 11.721768], [4.421977, 6.05713, 10.598685], [6.777263, 1.646223, 11.007538], [4.562604, -1.663224, 10.106399], [6.836771, 4.455121, 10.129166], [4.513007, 1.215873, 9.342488], [6.715554, 7.300995, 9.401528], [4.575716, 4.028075, 8.498469], [6.880923, -0.42958, 8.995566], [4.36861, 6.892364, 7.760493], [6.856846, 2.360085, 8.152168], [4.571799, -0.833851, 7.407235], [6.907145, 5.274099, 7.325827], [4.625111, 1.913922, 6.422358], [6.497129, 8.09315, 6.729539], [4.802841, 4.860197, 5.797187], [7.172981, 0.371462, 6.136402], [3.531891, 8.369084, 5.069078], [6.789069, 3.045936, 5.411979], [8.770238, 2.350392, 13.562604]]}, "relaxed_by_dft_angstrom": {"symbols": ["Ti", "Ti", "Ti", "Ti", "Ti", "Ti", "Ti", "Ti", "Ti", "Ti", "Ti", "Ti", "Ti", "Ti", "Ti", "Ti", "Ti", "Ti", "Ti", "Ti", "Ti", "Ti", "Ti", "Ti", "Ti", "Ti", "Ti", "Ti", "Ti", "Ti", "Ti", "Ti", "Ti", "Ti", "Ti", "Ti", "Ti", "Ti", "Ti", "Ti", "Ti", "Ti", "Ti", "Ti", "Ti", "Ti", "Ti", "Ti", "Ti", "Ti", "Ti", "Ti", "Ti", "Ti", "Ti", "Ti", "Ti", "Ti", "Ti", "Ti", "Ti", "Ti", "Ti", "Ti", "Ti", "Ti", "Ti", "Ti", "Ti", "Ti", "Ti", "Ti", "Ti", "Ti", "Ti", "Ti", "Ti", "Ti", "Ti", "Ti", "Ti", "Ti", "Ti", "Ti", "Ti", "Ti", "Ti", "Ti", "Ti", "Ti", "Ti", "Ti", "Ti", "Ti", "Ti", "Ti", "Ti", "Ti", "Ti", "Ti", "Ti", "Ti", "Ti", "Ti", "Ti", "Ti", "Ti", "Ti", "Ti", "Ti", "Ti", "Ti", "Zn"], "cell": [[9.2738, 0.0, 0.0], [0.0, 10.582654, 0.0], [2.086605, -4.938572, 19.524311]], "positions": [[8.156569, 0.063944, 15.108546], [10.383502, 6.598479, 14.896738], [7.688806, 2.962765, 15.876509], [10.305211, -1.290636, 15.476872], [8.071648, 5.650838, 16.341973], [10.196429, 1.390999, 16.339101], [7.964985, -2.044142, 17.132074], [10.198046, 4.092206, 17.329278], [7.949382, 0.812129, 17.950777], [10.268529, -3.627015, 17.722977], [7.812413, 3.669957, 18.648895], [10.21986, -0.815991, 18.374828], [7.958724, -4.104481, 19.287702], [10.25444, 2.062643, 19.167303], [1.170615, 3.656544, 0.438821], [3.465104, 9.833307, 0.334797], [1.197614, 6.54679, 1.203208], [3.56235, 2.071908, 0.9668], [1.116924, 9.386218, 1.969343], [3.494155, 4.916861, 1.536528], [1.292404, 1.611886, 2.641903], [3.445867, 7.739404, 2.349164], [1.156743, 4.476297, 3.112448], [3.400963, 0.042047, 3.147813], [1.049023, 7.221122, 4.063775], [3.794382, 2.832004, 3.685786], [0.908241, -0.432346, 4.63887], [3.13801, 5.681358, 4.373857], [10.121191, 3.926295, 14.944837], [3.137575, -2.538046, 14.409036], [8.778939, 5.411246, 13.315434], [1.847157, 0.905306, 13.647178], [9.451202, -2.394444, 12.759549], [2.12982, 3.63538, 12.742155], [9.084041, 0.272354, 11.960342], [2.093091, 6.439096, 12.157633], [9.122553, 3.274865, 11.240073], [2.315259, -1.275192, 11.760348], [9.110729, 6.034317, 10.478681], [2.151929, 1.595182, 10.88615], [9.19553, -1.742599, 10.030473], [2.237147, 4.370224, 10.067699], [9.116066, 1.212771, 9.270317], [2.14472, 7.295666, 9.421451], [9.217369, 4.000913, 8.455285], [2.228307, -0.452487, 8.973411], [9.012389, 6.896148, 7.742234], [2.243412, 2.329505, 8.074658], [9.205396, -0.827375, 7.359863], [2.281081, 5.26811, 7.3278], [9.258577, 1.91521, 6.375351], [1.898547, 8.088225, 6.750266], [9.44437, 4.859102, 5.794155], [2.546051, 0.351829, 6.105315], [8.161248, 8.354926, 5.095546], [2.158429, 3.03202, 5.382548], [3.588082, 0.070506, 15.156528], [5.794768, 6.111071, 14.92507], [3.099427, 2.812218, 16.054302], [5.657524, -1.556588, 15.5306], [3.2997, 5.659522, 16.474598], [5.636128, 1.251882, 16.368283], [3.271849, -2.081619, 17.170906], [5.508471, 4.131984, 16.916278], [3.268334, 0.760812, 17.979571], [5.663419, -3.687045, 17.643167], [3.298962, 3.670673, 18.71899], [5.593875, -0.870264, 18.343204], [3.313516, -4.101325, 19.298236], [5.598294, 2.021027, 19.063659], [5.828469, 3.658534, 0.4162], [8.087214, 9.813364, 0.416061], [5.815631, 6.565663, 1.174751], [8.198419, 2.071148, 1.010508], [5.737987, 9.370256, 1.962753], [8.118556, 4.93371, 1.568467], [5.919399, 1.606209, 2.624663], [8.088089, 7.733399, 2.40928], [5.787834, 4.472225, 3.111649], [8.025401, 0.042986, 3.185816], [5.677075, 7.213351, 4.03477], [8.420653, 2.837264, 3.690101], [5.532477, -0.428497, 4.648266], [7.757928, 5.676968, 4.409253], [4.549493, 2.640007, 14.106559], [7.740833, -2.644545, 14.406971], [3.949226, 5.307182, 13.578875], [6.46859, 0.726641, 13.657704], [4.819548, -2.459671, 12.791671], [6.62953, 3.843043, 13.176407], [4.38385, 0.373702, 12.160772], [6.746835, 6.447407, 12.095405], [4.536408, 3.25717, 11.357216], [6.921466, -1.302898, 11.68611], [4.432695, 6.012118, 10.601207], [6.777753, 1.599336, 11.006897], [4.549987, -1.688962, 10.096055], [6.857996, 4.421698, 10.129345], [4.506695, 1.203242, 9.343887], [6.723314, 7.284205, 9.419617], [4.584203, 4.005652, 8.501673], [6.872603, -0.447443, 8.97731], [4.378873, 6.876198, 7.777687], [6.860888, 2.351448, 8.134476], [4.556456, -0.836728, 7.398713], [6.915148, 5.260306, 7.343462], [4.62977, 1.905588, 6.408238], [6.512558, 8.082977, 6.751439], [4.799264, 4.846789, 5.809138], [7.166392, 0.359782, 6.133198], [3.540941, 8.359502, 5.075238], [6.783222, 3.031831, 5.398705], [8.763561, 2.243675, 13.603107]]}}, {"cell": "clean (10-11) twin boundary", "k_mesh": [4, 6, 1], "energy_eV": -210366.14538684112, "stress_GPa": [[1.9174, 0.0083, -0.1148], [0.0083, -0.379, 0.297], [-0.1148, 0.297, -0.4918]], "total_site_moment_bohr_magnetons": 0.0, "start_made_by": "relaxation in the learned potential PET-MAD", "start_angstrom": {"symbols": ["Ti", "Ti", "Ti", "Ti", "Ti", "Ti", "Ti", "Ti", "Ti", "Ti", "Ti", "Ti", "Ti", "Ti", "Ti", "Ti", "Ti", "Ti", "Ti", "Ti", "Ti", "Ti", "Ti", "Ti", "Ti", "Ti", "Ti", "Ti", "Ti", "Ti", "Ti", "Ti", "Ti", "Ti", "Ti", "Ti", "Ti", "Ti", "Ti", "Ti", "Ti", "Ti", "Ti", "Ti", "Ti", "Ti", "Ti", "Ti", "Ti", "Ti", "Ti", "Ti", "Ti", "Ti", "Ti", "Ti", "Ti", "Ti", "Ti", "Ti", "Ti", "Ti", "Ti", "Ti", "Ti", "Ti", "Ti", "Ti", "Ti", "Ti", "Ti", "Ti", "Ti", "Ti", "Ti", "Ti", "Ti", "Ti", "Ti", "Ti", "Ti", "Ti", "Ti", "Ti"], "cell": [[8.8053, -0.0, 0.0], [-1.46755, 5.287906, 0.0], [-0.073378, 0.969449, 31.313173]], "positions": [[3.486124, 5.436102, 23.640529], [3.490704, 1.723911, 25.576501], [2.013436, 4.234139, 25.853377], [0.542851, 2.951038, 27.968863], [3.483304, 5.728514, 27.950425], [2.016021, 4.259084, 30.094539], [0.551189, 1.717879, 30.318815], [3.560421, 4.540173, 1.024664], [2.095589, 1.998968, 1.24894], [0.628306, 0.529538, 3.393053], [3.568759, 3.307015, 3.374616], [2.098174, 2.023913, 5.490102], [3.556006, 4.534141, 5.766978], [0.625486, 0.82195, 7.702949], [2.029194, 2.969499, 23.308551], [0.556047, 1.35005, 21.420337], [3.504996, 4.187497, 21.060325], [2.030999, 2.549173, 19.199311], [2.048123, 5.394744, 18.825165], [3.50841, 3.748591, 16.974285], [2.059592, 1.309107, 16.595718], [2.052018, 4.948945, 14.74776], [0.6032, 2.509461, 14.369194], [2.063487, 0.863308, 12.518314], [2.080611, 3.708879, 12.144168], [0.606614, 2.070555, 10.283154], [3.555563, 4.908002, 9.923141], [2.082416, 3.288553, 8.034928], [6.421224, 5.436102, 23.640529], [6.425804, 1.723911, 25.576501], [4.948536, 4.234139, 25.853377], [3.477951, 2.951038, 27.968863], [6.418404, 5.728514, 27.950425], [4.951121, 4.259084, 30.094539], [3.486289, 1.717879, 30.318815], [6.495521, 4.540173, 1.024664], [5.030689, 1.998968, 1.24894], [3.563406, 0.529538, 3.393053], [6.503859, 3.307015, 3.374616], [5.033274, 2.023913, 5.490102], [6.491106, 4.534141, 5.766978], [3.560586, 0.82195, 7.702949], [4.964294, 2.969499, 23.308551], [3.491147, 1.35005, 21.420337], [6.440096, 4.187497, 21.060325], [4.966099, 2.549173, 19.199311], [4.983223, 5.394744, 18.825165], [6.44351, 3.748591, 16.974285], [4.994692, 1.309107, 16.595718], [4.987118, 4.948945, 14.74776], [3.5383, 2.509461, 14.369194], [4.998587, 0.863308, 12.518314], [5.015711, 3.708879, 12.144168], [3.541714, 2.070555, 10.283154], [6.490663, 4.908002, 9.923141], [5.017516, 3.288553, 8.034928], [0.551024, 5.436102, 23.640529], [0.555604, 1.723911, 25.576501], [-0.921664, 4.234139, 25.853377], [6.413051, 2.951038, 27.968863], [0.548204, 5.728514, 27.950425], [-0.919079, 4.259084, 30.094539], [6.421389, 1.717879, 30.318815], [0.625321, 4.540173, 1.024664], [7.965789, 1.998968, 1.24894], [6.498506, 0.529538, 3.393053], [0.633659, 3.307015, 3.374616], [7.968374, 2.023913, 5.490102], [0.620906, 4.534141, 5.766978], [6.495686, 0.82195, 7.702949], [7.899394, 2.969499, 23.308551], [6.426247, 1.35005, 21.420337], [0.569896, 4.187497, 21.060325], [7.901199, 2.549173, 19.199311], [-0.886977, 5.394744, 18.825165], [0.57331, 3.748591, 16.974285], [7.929792, 1.309107, 16.595718], [-0.883082, 4.948945, 14.74776], [6.4734, 2.509461, 14.369194], [7.933687, 0.863308, 12.518314], [-0.854489, 3.708879, 12.144168], [6.476814, 2.070555, 10.283154], [0.620463, 4.908002, 9.923141], [-0.852684, 3.288553, 8.034928]]}, "relaxed_by_dft_angstrom": {"symbols": ["Ti", "Ti", "Ti", "Ti", "Ti", "Ti", "Ti", "Ti", "Ti", "Ti", "Ti", "Ti", "Ti", "Ti", "Ti", "Ti", "Ti", "Ti", "Ti", "Ti", "Ti", "Ti", "Ti", "Ti", "Ti", "Ti", "Ti", "Ti", "Ti", "Ti", "Ti", "Ti", "Ti", "Ti", "Ti", "Ti", "Ti", "Ti", "Ti", "Ti", "Ti", "Ti", "Ti", "Ti", "Ti", "Ti", "Ti", "Ti", "Ti", "Ti", "Ti", "Ti", "Ti", "Ti", "Ti", "Ti", "Ti", "Ti", "Ti", "Ti", "Ti", "Ti", "Ti", "Ti", "Ti", "Ti", "Ti", "Ti", "Ti", "Ti", "Ti", "Ti", "Ti", "Ti", "Ti", "Ti", "Ti", "Ti", "Ti", "Ti", "Ti", "Ti", "Ti", "Ti"], "cell": [[8.8053, 0.0, 0.0], [-1.46755, 5.287906, 0.0], [-0.073378, 0.969449, 31.313173]], "positions": [[3.495286, 5.414456, 23.63594], [3.494652, 1.707471, 25.536297], [2.023453, 4.215751, 25.852533], [0.554068, 2.956346, 27.962268], [3.489871, 5.748814, 27.931642], [2.02027, 4.261156, 30.074581], [0.552258, 1.728696, 30.354635], [3.559352, 4.529356, 0.988843], [2.09134, 1.996896, 1.268897], [0.621739, 0.509238, 3.411836], [3.557542, 3.301706, 3.381211], [2.088157, 2.042301, 5.490946], [3.552058, 4.550581, 5.807181], [0.616324, 0.843596, 7.707539], [2.031868, 2.946477, 23.2965], [0.565775, 1.336462, 21.414758], [3.506016, 4.17412, 21.056302], [2.039961, 2.541914, 19.194436], [2.046486, 5.387071, 18.822816], [3.515363, 3.746804, 16.9704], [2.055124, 1.305577, 16.597514], [2.056486, 4.952475, 14.745965], [0.596247, 2.511248, 14.373079], [2.065124, 0.870981, 12.520663], [2.071649, 3.716138, 12.149042], [0.605594, 2.083932, 10.287177], [3.545835, 4.92159, 9.92872], [2.079742, 3.311575, 8.046978], [6.430386, 5.414456, 23.63594], [6.429752, 1.707471, 25.536297], [4.958553, 4.215751, 25.852533], [3.489168, 2.956346, 27.962268], [6.424971, 5.748814, 27.931642], [4.95537, 4.261156, 30.074581], [3.487358, 1.728696, 30.354635], [6.494452, 4.529356, 0.988843], [5.02644, 1.996896, 1.268897], [3.556839, 0.509238, 3.411836], [6.492642, 3.301706, 3.381211], [5.023257, 2.042301, 5.490946], [6.487158, 4.550581, 5.807181], [3.551424, 0.843596, 7.707539], [4.966968, 2.946477, 23.2965], [3.500875, 1.336462, 21.414758], [6.441116, 4.17412, 21.056302], [4.975061, 2.541914, 19.194436], [4.981586, 5.387071, 18.822816], [6.450463, 3.746804, 16.9704], [4.990224, 1.305577, 16.597514], [4.991586, 4.952475, 14.745965], [3.531347, 2.511248, 14.373079], [5.000224, 0.870981, 12.520663], [5.006749, 3.716138, 12.149042], [3.540694, 2.083932, 10.287177], [6.480935, 4.92159, 9.92872], [5.014842, 3.311575, 8.046978], [0.560186, 5.414456, 23.63594], [0.559552, 1.707471, 25.536297], [-0.911647, 4.215751, 25.852533], [6.424268, 2.956346, 27.962268], [0.554771, 5.748814, 27.931642], [-0.91483, 4.261156, 30.074581], [6.422458, 1.728696, 30.354635], [0.624252, 4.529356, 0.988843], [7.96154, 1.996896, 1.268897], [6.491939, 0.509238, 3.411836], [0.622442, 3.301706, 3.381211], [7.958357, 2.042301, 5.490946], [0.616958, 4.550581, 5.807181], [6.486524, 0.843596, 7.707539], [7.902068, 2.946477, 23.2965], [6.435975, 1.336462, 21.414758], [0.570916, 4.17412, 21.056302], [7.910161, 2.541914, 19.194436], [-0.888614, 5.387071, 18.822816], [0.580263, 3.746804, 16.9704], [7.925324, 1.305577, 16.597514], [-0.878614, 4.952475, 14.745965], [6.466447, 2.511248, 14.373079], [7.935324, 0.870981, 12.520663], [-0.863451, 3.716138, 12.149042], [6.475794, 2.083932, 10.287177], [0.610735, 4.92159, 9.92872], [-0.855358, 3.311575, 8.046978]]}}, {"cell": "(10-11) twin boundary with one Zn", "site": "in place of one Ti, 0.0 Å from site 2, with like sites only 2.94 Å apart, 11 neighbours at 2.62–2.98 Å and the next at 4.01", "energy_from_the_grain_eV": -0.186, "k_mesh": [4, 6, 1], "energy_eV": -211187.96055478862, "stress_GPa": [[1.761, 0.0001, -0.1102], [0.0001, 0.068, 0.3081], [-0.1102, 0.3081, 0.0057]], "total_site_moment_bohr_magnetons": 0.0, "start_made_by": "relaxation in the learned potential PET-MAD", "start_angstrom": {"symbols": ["Ti", "Ti", "Ti", "Ti", "Ti", "Ti", "Ti", "Ti", "Ti", "Ti", "Ti", "Ti", "Ti", "Ti", "Ti", "Ti", "Ti", "Ti", "Ti", "Ti", "Ti", "Ti", "Ti", "Ti", "Ti", "Ti", "Ti", "Ti", "Ti", "Ti", "Ti", "Ti", "Ti", "Ti", "Ti", "Ti", "Ti", "Ti", "Ti", "Ti", "Ti", "Ti", "Ti", "Ti", "Ti", "Ti", "Ti", "Ti", "Ti", "Ti", "Ti", "Ti", "Ti", "Ti", "Ti", "Ti", "Ti", "Ti", "Ti", "Ti", "Ti", "Ti", "Ti", "Ti", "Ti", "Ti", "Zn", "Ti", "Ti", "Ti", "Ti", "Ti", "Ti", "Ti", "Ti", "Ti", "Ti", "Ti", "Ti", "Ti", "Ti", "Ti", "Ti", "Ti"], "cell": [[8.8053, 0.0, 0.0], [-1.46755, 5.287906, 0.0], [-0.073378, 0.969449, 31.313173]], "positions": [[3.497468, 5.431788, 23.647958], [3.504212, 1.719373, 25.563804], [2.031243, 4.229826, 25.87792], [0.551642, 2.965155, 28.001266], [3.494326, 5.762062, 27.988415], [2.009007, 4.258254, 30.111428], [0.562996, 1.749262, 30.433803], [3.577218, 4.510952, 0.958671], [2.123152, 1.969439, 1.355097], [0.636829, 0.456852, 3.421315], [3.491707, 3.247934, 3.389322], [2.119419, 2.013643, 5.424788], [3.567748, 4.532943, 5.854132], [0.628931, 0.856076, 7.649526], [2.033413, 2.960845, 23.317359], [0.570023, 1.353778, 21.423033], [3.507768, 4.188571, 21.067238], [2.042968, 2.559241, 19.195488], [2.048299, 5.401613, 18.827566], [3.516677, 3.763127, 16.965091], [2.056252, 1.318899, 16.594436], [2.058449, 4.966895, 14.73451], [0.597158, 2.524072, 14.366408], [2.064374, 0.883126, 12.506917], [2.072024, 3.727737, 12.130801], [0.604837, 2.0906, 10.259486], [3.545811, 4.930786, 9.894718], [2.068686, 3.308469, 8.02103], [6.435177, 5.430915, 23.650997], [6.43, 1.722072, 25.553882], [4.958061, 4.23718, 25.876981], [3.485957, 2.966147, 27.984823], [6.432925, 5.760853, 27.971736], [4.963306, 4.240857, 30.094297], [3.464414, 1.734833, 30.414426], [6.485393, 4.510753, 0.983497], [5.032786, 1.989721, 1.356957], [3.545328, 0.384308, 3.428911], [6.595076, 3.264208, 3.392496], [5.028978, 2.034124, 5.425482], [6.482131, 4.530169, 5.83729], [3.53074, 0.845803, 7.667428], [4.968783, 2.961648, 23.315846], [3.503063, 1.354199, 21.423719], [6.442812, 4.189752, 21.067673], [4.977875, 2.558952, 19.19579], [4.982884, 5.402036, 18.827027], [6.452735, 3.761512, 16.964201], [4.990708, 1.319791, 16.594372], [4.992928, 4.965542, 14.734015], [3.532772, 2.524082, 14.362413], [4.999219, 0.881694, 12.502169], [5.006154, 3.730306, 12.128714], [3.540909, 2.089425, 10.269192], [6.485072, 4.929818, 9.899868], [5.017923, 3.296087, 8.03912], [0.562596, 5.432365, 23.655476], [0.559807, 1.720411, 25.571066], [-0.9104, 4.230739, 25.871476], [6.429746, 2.969051, 27.973139], [0.559026, 5.76012, 27.956776], [-0.899897, 4.270954, 30.114339], [6.442509, 1.740063, 30.380183], [0.616642, 4.503849, 1.051102], [7.924635, 1.986124, 1.33281], [6.491301, 0.395294, 3.431664], [0.622308, 3.203528, 3.3918], [7.92654, 2.029764, 5.447106], [0.606715, 4.525653, 5.755503], [6.499555, 0.856532, 7.693943], [7.90719, 2.961061, 23.313647], [6.43825, 1.354285, 21.423563], [0.573821, 4.189188, 21.069737], [7.912512, 2.558325, 19.197296], [-0.887161, 5.401336, 18.827541], [0.582479, 3.762332, 16.967295], [7.926218, 1.318898, 16.595396], [-0.878179, 4.966363, 14.736115], [6.467367, 2.522868, 14.360183], [7.941286, 0.881342, 12.503628], [-0.859001, 3.726031, 12.133947], [6.480539, 2.088932, 10.2788], [0.611953, 4.932762, 9.909732], [-0.840612, 3.317572, 8.019863]]}, "relaxed_by_dft_angstrom": {"symbols": ["Ti", "Ti", "Ti", "Ti", "Ti", "Ti", "Ti", "Ti", "Ti", "Ti", "Ti", "Ti", "Ti", "Ti", "Ti", "Ti", "Ti", "Ti", "Ti", "Ti", "Ti", "Ti", "Ti", "Ti", "Ti", "Ti", "Ti", "Ti", "Ti", "Ti", "Ti", "Ti", "Ti", "Ti", "Ti", "Ti", "Ti", "Ti", "Ti", "Ti", "Ti", "Ti", "Ti", "Ti", "Ti", "Ti", "Ti", "Ti", "Ti", "Ti", "Ti", "Ti", "Ti", "Ti", "Ti", "Ti", "Ti", "Ti", "Ti", "Ti", "Ti", "Ti", "Ti", "Ti", "Ti", "Ti", "Zn", "Ti", "Ti", "Ti", "Ti", "Ti", "Ti", "Ti", "Ti", "Ti", "Ti", "Ti", "Ti", "Ti", "Ti", "Ti", "Ti", "Ti"], "cell": [[8.8053, 0.0, 0.0], [-1.46755, 5.287906, 0.0], [-0.073378, 0.969449, 31.313173]], "positions": [[3.49918, 5.419119, 23.64904], [3.504882, 1.713881, 25.559937], [2.036874, 4.219789, 25.876346], [0.561795, 2.949851, 27.998718], [3.493058, 5.752969, 27.990785], [2.001866, 4.258347, 30.108414], [0.573509, 1.72628, 30.403353], [3.584722, 4.524687, 0.957931], [2.121274, 1.974423, 1.322107], [0.641868, 0.589792, 3.413933], [3.499674, 3.283415, 3.383771], [2.121121, 2.019697, 5.446883], [3.570674, 4.557249, 5.842213], [0.636556, 0.853963, 7.667297], [2.036752, 2.949128, 23.314404], [0.571907, 1.341917, 21.423052], [3.512477, 4.179078, 21.066816], [2.044277, 2.550846, 19.198938], [2.049907, 5.394633, 18.831345], [3.518188, 3.75749, 16.969833], [2.057829, 1.314424, 16.597267], [2.059533, 4.964368, 14.737602], [0.594914, 2.52124, 14.371061], [2.065553, 0.884555, 12.514159], [2.067232, 3.723701, 12.135927], [0.601009, 2.086654, 10.26526], [3.545937, 4.937039, 9.892545], [2.061206, 3.321204, 8.027149], [6.440289, 5.420366, 23.652326], [6.434024, 1.711247, 25.553415], [4.962214, 4.220431, 25.882075], [3.489047, 2.955543, 27.988893], [6.428246, 5.749125, 27.975473], [4.96089, 4.238916, 30.100365], [3.461167, 1.723941, 30.393942], [6.481346, 4.50265, 0.967845], [5.032937, 1.993058, 1.341124], [3.547022, 0.457807, 3.425844], [6.596132, 3.281276, 3.388173], [5.032884, 2.051904, 5.426313], [6.472928, 4.534948, 5.842248], [3.516185, 0.84075, 7.672929], [4.972969, 2.952631, 23.318031], [3.507793, 1.343218, 21.426636], [6.445487, 4.179145, 21.068521], [4.981284, 2.550165, 19.197915], [4.987009, 5.393998, 18.829949], [6.453738, 3.75671, 16.965676], [4.991703, 1.314668, 16.598737], [4.993571, 4.96414, 14.738497], [3.533644, 2.521993, 14.36888], [4.993146, 0.880953, 12.501375], [5.002398, 3.727409, 12.13695], [3.536557, 2.09936, 10.264239], [6.471808, 4.927047, 9.901167], [5.007635, 3.298458, 8.029992], [0.565049, 5.419601, 23.658879], [0.562787, 1.716643, 25.563394], [-0.911195, 4.222917, 25.874625], [6.433516, 2.95551, 27.977611], [0.560386, 5.743542, 27.950604], [-0.891845, 4.257092, 30.104241], [6.433642, 1.730179, 30.359963], [0.615472, 4.517159, 1.090297], [7.925922, 1.969482, 1.307361], [6.492749, 0.412269, 3.414668], [0.610941, 3.261533, 3.394045], [7.912764, 2.021347, 5.467656], [0.595717, 4.531651, 5.716875], [6.492665, 0.853493, 7.713544], [7.910099, 2.950316, 23.313313], [6.440698, 1.343345, 21.426652], [0.57748, 4.179188, 21.07101], [7.915375, 2.550566, 19.19964], [-0.884589, 5.393613, 18.828487], [0.585612, 3.757344, 16.969503], [7.927486, 1.315194, 16.598396], [-0.878799, 4.96199, 14.739406], [6.465051, 2.51953, 14.361046], [7.940273, 0.881536, 12.504301], [-0.859722, 3.726587, 12.136491], [6.47785, 2.095073, 10.282639], [0.612497, 4.92949, 9.926641], [-0.841218, 3.326057, 8.033067]]}}, {"cell": "(10-11) twin boundary with one Zn", "site": "in place of one Ti, 0.0 Å from site 6, with like sites only 2.94 Å apart, 12 neighbours at 2.79–2.93 Å and the next at 4.10", "energy_from_the_grain_eV": -0.082, "k_mesh": [4, 6, 1], "energy_eV": -211187.85906529595, "stress_GPa": [[2.1265, 0.0122, -0.0955], [0.0122, 0.0175, 0.2774], [-0.0955, 0.2774, -0.0789]], "total_site_moment_bohr_magnetons": 0.0, "start_made_by": "relaxation in the learned potential PET-MAD", "start_angstrom": {"symbols": ["Ti", "Ti", "Ti", "Ti", "Ti", "Ti", "Ti", "Ti", "Ti", "Ti", "Ti", "Ti", "Ti", "Ti", "Ti", "Ti", "Ti", "Ti", "Ti", "Ti", "Ti", "Ti", "Ti", "Ti", "Ti", "Ti", "Ti", "Ti", "Ti", "Ti", "Ti", "Ti", "Ti", "Ti", "Ti", "Ti", "Ti", "Ti", "Ti", "Ti", "Ti", "Ti", "Ti", "Ti", "Ti", "Ti", "Ti", "Ti", "Ti", "Ti", "Ti", "Ti", "Ti", "Ti", "Ti", "Ti", "Ti", "Ti", "Ti", "Ti", "Ti", "Ti", "Ti", "Ti", "Ti", "Ti", "Ti", "Zn", "Ti", "Ti", "Ti", "Ti", "Ti", "Ti", "Ti", "Ti", "Ti", "Ti", "Ti", "Ti", "Ti", "Ti", "Ti", "Ti"], "cell": [[8.8053, 0.0, 0.0], [-1.46755, 5.287906, 0.0], [-0.073378, 0.969449, 31.313173]], "positions": [[3.498331, 5.423162, 23.643716], [3.498139, 1.709106, 25.559012], [2.027053, 4.219237, 25.866464], [0.556868, 2.958789, 27.981245], [3.495044, 5.746606, 27.962064], [2.022113, 4.253232, 30.113949], [0.556846, 1.724431, 30.380011], [3.568048, 4.510258, 1.029823], [2.085831, 1.983768, 1.329236], [0.597761, 0.475392, 3.484645], [3.555201, 3.267687, 3.420614], [2.075659, 1.992229, 5.520114], [3.532281, 4.488129, 5.846988], [0.638017, 0.835827, 7.619273], [2.036279, 2.951771, 23.308662], [0.569689, 1.348005, 21.416589], [3.5084, 4.182782, 21.060082], [2.043096, 2.555727, 19.186423], [2.048925, 5.39848, 18.817685], [3.518847, 3.761732, 16.955814], [2.056576, 1.319854, 16.58434], [2.057878, 4.967544, 14.727897], [0.595726, 2.527219, 14.353447], [2.064114, 0.884272, 12.501632], [2.07042, 3.734765, 12.118939], [0.601217, 2.09353, 10.253742], [3.559813, 4.946677, 9.917686], [2.096563, 3.308666, 8.081644], [6.433085, 5.422299, 23.644375], [6.433271, 1.708957, 25.555084], [4.961002, 4.219269, 25.86677], [3.489195, 2.957566, 27.989294], [6.428911, 5.747733, 27.959358], [4.962074, 4.249609, 30.112804], [3.491819, 1.727218, 30.394603], [6.498387, 4.517082, 1.02984], [5.033528, 1.974995, 1.329745], [3.559262, 0.46247, 3.461711], [6.523631, 3.306204, 3.414865], [5.041663, 2.011329, 5.517672], [6.506689, 4.525282, 5.814988], [3.556323, 0.852743, 7.687752], [4.96931, 2.952098, 23.307732], [3.503997, 1.34778, 21.413667], [6.443563, 4.183377, 21.060802], [4.978315, 2.555317, 19.186727], [4.983306, 5.398527, 18.819611], [6.454065, 3.761545, 16.958251], [4.992087, 1.319109, 16.583684], [4.999096, 4.968092, 14.726752], [3.532554, 2.52859, 14.35022], [5.010588, 0.886136, 12.509167], [5.016144, 3.734955, 12.122219], [3.546854, 2.082612, 10.293043], [6.489968, 4.955108, 9.86249], [5.009239, 3.325668, 8.057325], [0.564442, 5.422088, 23.644297], [0.562763, 1.710319, 25.552851], [-0.908279, 4.220211, 25.868772], [6.421723, 2.955903, 27.983542], [0.562796, 5.749205, 27.960053], [-0.912556, 4.253501, 30.094159], [6.423141, 1.718456, 30.385873], [0.619769, 4.511178, 1.027048], [7.965485, 1.992067, 1.291905], [6.520191, 0.464544, 3.483085], [0.582409, 3.290136, 3.401893], [7.952024, 2.026489, 5.476664], [0.62332, 4.475967, 5.856336], [6.458176, 0.867724, 7.63433], [7.904556, 2.952571, 23.308069], [6.438934, 1.347697, 21.415264], [0.574201, 4.183182, 21.060871], [7.913819, 2.555384, 19.18996], [-0.885732, 5.398407, 18.821309], [0.581866, 3.762406, 16.956429], [7.92819, 1.318522, 16.590952], [-0.879686, 4.969626, 14.724913], [6.473248, 2.525426, 14.358234], [7.935198, 0.887565, 12.482924], [-0.863526, 3.734915, 12.121583], [6.48414, 2.106839, 10.245034], [0.59276, 4.933234, 9.890474], [-0.861552, 3.319741, 8.008869]]}, "relaxed_by_dft_angstrom": {"symbols": ["Ti", "Ti", "Ti", "Ti", "Ti", "Ti", "Ti", "Ti", "Ti", "Ti", "Ti", "Ti", "Ti", "Ti", "Ti", "Ti", "Ti", "Ti", "Ti", "Ti", "Ti", "Ti", "Ti", "Ti", "Ti", "Ti", "Ti", "Ti", "Ti", "Ti", "Ti", "Ti", "Ti", "Ti", "Ti", "Ti", "Ti", "Ti", "Ti", "Ti", "Ti", "Ti", "Ti", "Ti", "Ti", "Ti", "Ti", "Ti", "Ti", "Ti", "Ti", "Ti", "Ti", "Ti", "Ti", "Ti", "Ti", "Ti", "Ti", "Ti", "Ti", "Ti", "Ti", "Ti", "Ti", "Ti", "Ti", "Zn", "Ti", "Ti", "Ti", "Ti", "Ti", "Ti", "Ti", "Ti", "Ti", "Ti", "Ti", "Ti", "Ti", "Ti", "Ti", "Ti"], "cell": [[8.8053, 0.0, 0.0], [-1.46755, 5.287906, 0.0], [-0.073378, 0.969449, 31.313173]], "positions": [[3.499445, 5.415271, 23.643685], [3.49999, 1.706063, 25.549907], [2.028634, 4.211877, 25.865812], [0.563082, 2.950023, 27.977628], [3.491785, 5.743667, 27.952647], [2.019764, 4.259795, 30.108527], [0.553527, 1.726224, 30.368999], [3.565201, 4.524952, 1.02312], [2.090922, 2.008346, 1.311048], [0.59758, 0.506214, 3.457659], [3.559331, 3.285739, 3.420321], [2.065466, 1.979666, 5.519728], [3.538298, 4.471058, 5.836388], [0.634946, 0.812281, 7.63613], [2.038416, 2.94506, 23.305295], [0.570679, 1.339975, 21.419272], [3.511849, 4.177825, 21.060067], [2.04449, 2.552287, 19.193063], [2.051432, 5.395985, 18.823233], [3.519541, 3.761213, 16.962988], [2.059283, 1.320621, 16.593384], [2.056775, 4.970595, 14.733901], [0.595364, 2.530568, 14.36465], [2.058791, 0.89176, 12.502887], [2.067249, 3.743017, 12.124143], [0.599011, 2.098198, 10.267184], [3.54562, 4.942782, 9.926475], [2.092436, 3.30449, 8.079881], [6.435223, 5.413788, 23.645073], [6.433213, 1.70769, 25.546174], [4.961473, 4.213735, 25.865842], [3.493732, 2.952746, 27.981736], [6.425056, 5.744939, 27.944918], [4.9634, 4.254535, 30.105854], [3.489831, 1.727856, 30.374555], [6.503475, 4.529674, 1.010532], [5.023749, 1.999235, 1.312939], [3.559599, 0.478181, 3.452621], [6.522776, 3.321514, 3.4158], [5.06659, 1.99892, 5.521579], [6.48817, 4.52862, 5.796155], [3.555367, 0.843635, 7.696119], [4.971382, 2.946229, 23.304985], [3.505876, 1.340346, 21.416931], [6.446646, 4.177681, 21.060469], [4.979873, 2.551331, 19.191509], [4.986541, 5.396391, 18.822994], [6.456034, 3.760351, 16.966602], [4.992779, 1.32022, 16.589583], [4.997361, 4.969079, 14.738588], [3.529996, 2.529948, 14.36046], [5.007467, 0.891426, 12.517505], [5.005552, 3.73831, 12.131987], [3.538901, 2.087713, 10.297451], [6.490896, 4.947946, 9.898982], [5.000744, 3.326249, 8.07579], [0.566007, 5.41398, 23.645222], [0.564943, 1.705488, 25.546683], [-0.906437, 4.211825, 25.870223], [6.426406, 2.951916, 27.979596], [0.563396, 5.742963, 27.949233], [-0.911627, 4.263507, 30.082283], [6.425297, 1.724394, 30.370927], [0.622844, 4.534322, 1.015863], [7.970892, 2.007038, 1.256429], [6.513263, 0.49603, 3.43678], [0.590219, 3.301706, 3.390626], [7.950823, 2.014712, 5.475441], [0.629484, 4.455142, 5.834222], [6.463514, 0.853056, 7.673227], [7.907754, 2.945332, 23.306773], [6.441189, 1.340097, 21.417868], [0.576713, 4.177317, 21.061623], [7.915998, 2.551762, 19.19422], [-0.88304, 5.395921, 18.824826], [0.584534, 3.76264, 16.964463], [7.929139, 1.319838, 16.595831], [-0.875403, 4.972748, 14.737536], [6.471105, 2.531162, 14.365615], [7.934879, 0.887611, 12.508223], [-0.861888, 3.734429, 12.136389], [6.474607, 2.108786, 10.277671], [0.592809, 4.933959, 9.896613], [-0.873546, 3.29233, 8.021819]]}}, {"cell": "(10-11) twin boundary with one Zn", "site": "in place of one Ti, 0.0 Å from site 8, with like sites only 2.86 Å apart, 12 neighbours at 2.83–2.92 Å and the next at 4.14", "energy_from_the_grain_eV": -0.012, "k_mesh": [4, 6, 1], "energy_eV": -211187.78968422167, "stress_GPa": [[2.1991, 0.0054, -0.1052], [0.0054, -0.0556, 0.2374], [-0.1052, 0.2374, -0.096]], "total_site_moment_bohr_magnetons": 0.0, "start_made_by": "relaxation in the learned potential PET-MAD", "start_angstrom": {"symbols": ["Ti", "Ti", "Ti", "Ti", "Ti", "Ti", "Ti", "Ti", "Ti", "Ti", "Ti", "Ti", "Ti", "Ti", "Ti", "Ti", "Ti", "Ti", "Ti", "Ti", "Ti", "Ti", "Ti", "Ti", "Ti", "Ti", "Ti", "Ti", "Ti", "Ti", "Ti", "Ti", "Ti", "Ti", "Ti", "Ti", "Ti", "Ti", "Ti", "Ti", "Ti", "Ti", "Ti", "Ti", "Ti", "Ti", "Ti", "Ti", "Ti", "Ti", "Ti", "Ti", "Ti", "Ti", "Ti", "Ti", "Ti", "Ti", "Ti", "Ti", "Ti", "Ti", "Ti", "Ti", "Ti", "Ti", "Ti", "Ti", "Ti", "Ti", "Ti", "Zn", "Ti", "Ti", "Ti", "Ti", "Ti", "Ti", "Ti", "Ti", "Ti", "Ti", "Ti", "Ti"], "cell": [[8.8053, 0.0, 0.0], [-1.46755, 5.287906, 0.0], [-0.073378, 0.969449, 31.313173]], "positions": [[3.553387, 5.409768, 23.631911], [3.498861, 1.715398, 25.497696], [2.027433, 4.229282, 25.824265], [0.555181, 2.95886, 27.93467], [3.499122, 5.748212, 27.918439], [2.027714, 4.256313, 30.059407], [0.558385, 1.728859, 30.339686], [3.564004, 4.524458, 0.985872], [2.09536, 1.992866, 1.263222], [0.628668, 0.50269, 3.413277], [3.556342, 3.294333, 3.384176], [2.090288, 2.035152, 5.501078], [3.553357, 4.543748, 5.813514], [0.617473, 0.837868, 7.722184], [2.034071, 2.975769, 23.263014], [0.545741, 1.366679, 21.386953], [3.512814, 4.231897, 21.04577], [2.037123, 2.545697, 19.228058], [2.032915, 5.39032, 18.803465], [3.535023, 3.747864, 17.008582], [2.0495, 1.316705, 16.60677], [2.057127, 4.947407, 14.781425], [0.588395, 2.507357, 14.393016], [2.06522, 0.865134, 12.548627], [2.072114, 3.712113, 12.173962], [0.604776, 2.079637, 10.308], [3.54676, 4.915435, 9.950206], [2.080855, 3.305985, 8.061275], [6.385232, 5.394275, 23.602142], [6.438918, 1.715204, 25.549593], [4.968593, 4.227735, 25.815536], [3.495406, 2.957063, 27.94216], [6.435395, 5.753006, 27.930188], [4.959787, 4.260894, 30.065744], [3.49545, 1.726479, 30.34247], [6.501396, 4.524305, 0.983664], [5.02969, 1.992718, 1.266681], [3.561763, 0.502208, 3.412287], [6.492183, 3.29585, 3.384289], [5.024688, 2.035151, 5.499131], [6.488913, 4.543553, 5.815399], [3.552708, 0.836705, 7.722958], [4.995225, 2.93057, 23.283764], [3.52009, 1.391568, 21.378544], [6.41496, 4.179029, 21.07295], [4.954184, 2.558302, 19.275251], [4.986886, 5.380392, 18.875836], [6.443162, 3.728781, 17.032549], [4.996359, 1.304158, 16.637805], [4.993128, 4.946954, 14.777533], [3.53282, 2.508995, 14.399434], [5.001658, 0.866081, 12.547191], [5.009142, 3.709546, 12.175674], [3.540633, 2.078704, 10.307112], [6.480622, 4.915539, 9.947346], [5.014445, 3.305892, 8.058472], [0.570613, 5.440759, 23.597444], [0.560848, 1.716161, 25.49109], [-0.904715, 4.225712, 25.815036], [6.429453, 2.965789, 27.958646], [0.561507, 5.752834, 27.919052], [-0.906423, 4.259656, 30.067243], [6.426524, 1.729795, 30.352901], [0.629271, 4.525194, 0.983736], [7.968019, 1.993004, 1.268444], [6.496571, 0.502425, 3.412435], [0.623125, 3.295493, 3.383299], [7.960226, 2.035234, 5.498644], [0.618382, 4.543806, 5.814349], [6.48649, 0.837242, 7.720625], [7.884474, 2.981956, 23.260302], [6.45055, 1.352005, 21.42072], [0.584805, 4.22158, 21.051235], [7.935504, 2.529489, 19.26173], [-0.883701, 5.375003, 18.831815], [0.567774, 3.737802, 16.984954], [7.918878, 1.293257, 16.645793], [-0.885237, 4.947582, 14.777169], [6.467693, 2.506192, 14.41534], [7.930384, 0.867573, 12.541218], [-0.86872, 3.710831, 12.174405], [6.475355, 2.079832, 10.301755], [0.609948, 4.915936, 9.949792], [-0.854556, 3.306242, 8.058565]]}, "relaxed_by_dft_angstrom": {"symbols": ["Ti", "Ti", "Ti", "Ti", "Ti", "Ti", "Ti", "Ti", "Ti", "Ti", "Ti", "Ti", "Ti", "Ti", "Ti", "Ti", "Ti", "Ti", "Ti", "Ti", "Ti", "Ti", "Ti", "Ti", "Ti", "Ti", "Ti", "Ti", "Ti", "Ti", "Ti", "Ti", "Ti", "Ti", "Ti", "Ti", "Ti", "Ti", "Ti", "Ti", "Ti", "Ti", "Ti", "Ti", "Ti", "Ti", "Ti", "Ti", "Ti", "Ti", "Ti", "Ti", "Ti", "Ti", "Ti", "Ti", "Ti", "Ti", "Ti", "Ti", "Ti", "Ti", "Ti", "Ti", "Ti", "Ti", "Ti", "Ti", "Ti", "Ti", "Ti", "Zn", "Ti", "Ti", "Ti", "Ti", "Ti", "Ti", "Ti", "Ti", "Ti", "Ti", "Ti", "Ti"], "cell": [[8.8053, 0.0, 0.0], [-1.46755, 5.287906, 0.0], [-0.073378, 0.969449, 31.313173]], "positions": [[3.542155, 5.408235, 23.624295], [3.504233, 1.712838, 25.521659], [2.033471, 4.215421, 25.838206], [0.556547, 2.959464, 27.939012], [3.494552, 5.742733, 27.936844], [2.023384, 4.256069, 30.067295], [0.556188, 1.726949, 30.343152], [3.563523, 4.527279, 0.987415], [2.093343, 1.996063, 1.263453], [0.623296, 0.508878, 3.416099], [3.559642, 3.301075, 3.383514], [2.088389, 2.042591, 5.498207], [3.551105, 4.549106, 5.815098], [0.615577, 0.842598, 7.72068], [2.032683, 2.967415, 23.278627], [0.532285, 1.363099, 21.394871], [3.510798, 4.249719, 21.042933], [2.036866, 2.544265, 19.219208], [2.033494, 5.38803, 18.802045], [3.532176, 3.739504, 17.009875], [2.055821, 1.307287, 16.604482], [2.058621, 4.937893, 14.780139], [0.588083, 2.503926, 14.388619], [2.064865, 0.865651, 12.54323], [2.07136, 3.711287, 12.1717], [0.603395, 2.082002, 10.306987], [3.544211, 4.919294, 9.945013], [2.077539, 3.311324, 8.058904], [6.392547, 5.396096, 23.597214], [6.436892, 1.709514, 25.565023], [4.964478, 4.213283, 25.839533], [3.502304, 2.952493, 27.947232], [6.433909, 5.742482, 27.931739], [4.962575, 4.256611, 30.073314], [3.491588, 1.724719, 30.348427], [6.500704, 4.528789, 0.988795], [5.028605, 1.994986, 1.267669], [3.557869, 0.509915, 3.416147], [6.495673, 3.301443, 3.384094], [5.023292, 2.042826, 5.496714], [6.486609, 4.548763, 5.815611], [3.550527, 0.841798, 7.718996], [5.000112, 2.907403, 23.295202], [3.530682, 1.392706, 21.390991], [6.4168, 4.178248, 21.074876], [4.962858, 2.569379, 19.270445], [4.998403, 5.390942, 18.861763], [6.441789, 3.729333, 17.012382], [4.996097, 1.296394, 16.627706], [4.990217, 4.944685, 14.767868], [3.535406, 2.503213, 14.399972], [5.000039, 0.86562, 12.539959], [5.004285, 3.709601, 12.168744], [3.537096, 2.081656, 10.303494], [6.478271, 4.921157, 9.943108], [5.012093, 3.311441, 8.05768], [0.571292, 5.433723, 23.613306], [0.558025, 1.720454, 25.501801], [-0.908496, 4.225224, 25.823019], [6.43342, 2.958934, 27.957136], [0.558491, 5.754364, 27.916126], [-0.907138, 4.257711, 30.070803], [6.427064, 1.723977, 30.351364], [0.629249, 4.528164, 0.987267], [7.965028, 1.996126, 1.264866], [6.494085, 0.509375, 3.414591], [0.62548, 3.300409, 3.383487], [7.958788, 2.042736, 5.497838], [0.616181, 4.548585, 5.815706], [6.484757, 0.842349, 7.717949], [7.892455, 2.967992, 23.267042], [6.448424, 1.348031, 21.420711], [0.595297, 4.231294, 21.051983], [7.931646, 2.533985, 19.248985], [-0.874313, 5.370174, 18.804895], [0.5818, 3.733104, 16.983064], [7.922279, 1.288688, 16.623621], [-0.87944, 4.942739, 14.774231], [6.466102, 2.50668, 14.397475], [7.929399, 0.866155, 12.53873], [-0.868743, 3.713507, 12.169285], [6.472631, 2.08269, 10.301082], [0.608763, 4.920097, 9.946338], [-0.857359, 3.311093, 8.059]]}}, {"cell": "clean Σ7(0001) twist boundary", "k_mesh": [5, 5, 1], "energy_eV": -210364.32520815844, "stress_GPa": [[0.4088, 0.0046, 0.0438], [0.0046, 0.4026, -0.0083], [0.0438, -0.0083, -0.0734]], "total_site_moment_bohr_magnetons": 0.0, "start_made_by": "relaxation in the learned potential PET-MAD", "start_angstrom": {"symbols": ["Ti", "Ti", "Ti", "Ti", "Ti", "Ti", "Ti", "Ti", "Ti", "Ti", "Ti", "Ti", "Ti", "Ti", "Ti", "Ti", "Ti", "Ti", "Ti", "Ti", "Ti", "Ti", "Ti", "Ti", "Ti", "Ti", "Ti", "Ti", "Ti", "Ti", "Ti", "Ti", "Ti", "Ti", "Ti", "Ti", "Ti", "Ti", "Ti", "Ti", "Ti", "Ti", "Ti", "Ti", "Ti", "Ti", "Ti", "Ti", "Ti", "Ti", "Ti", "Ti", "Ti", "Ti", "Ti", "Ti", "Ti", "Ti", "Ti", "Ti", "Ti", "Ti", "Ti", "Ti", "Ti", "Ti", "Ti", "Ti", "Ti", "Ti", "Ti", "Ti", "Ti", "Ti", "Ti", "Ti", "Ti", "Ti", "Ti", "Ti", "Ti", "Ti", "Ti", "Ti"], "cell": [[7.33775, 2.541871, 0.0], [1.46755, 7.625613, 0.0], [-0.807153, 4.109358, 27.962689]], "positions": [[0.026623, 4.550749, 22.176398], [5.825414, 6.242931, 24.492771], [1.443164, 7.153359, 22.154396], [-0.039264, 6.23098, 24.472934], [2.839313, 9.519885, 22.172895], [1.373653, 8.772107, 24.494245], [2.772875, 4.527202, 22.146873], [2.87773, 11.276286, 24.491378], [4.385766, 6.988224, 22.151148], [2.867953, 6.221687, 24.470263], [5.801226, 9.612466, 22.259482], [4.328165, 8.735731, 24.47146], [7.204472, 12.22364, 22.175711], [5.783534, 11.327519, 24.471704], [-0.05712, 4.52746, 26.816563], [8.087363, 9.731562, 1.180415], [1.414667, 7.071048, 26.822029], [0.752149, 2.10999, 1.174958], [2.874695, 9.606024, 26.821847], [2.220345, 4.650887, 1.187647], [4.339095, 12.153985, 26.8162], [3.68633, 7.198532, 1.180938], [4.343913, 7.060491, 26.81604], [3.691148, 2.105037, 1.180778], [5.809898, 9.608135, 26.809331], [5.155548, 4.652999, 1.175131], [7.278094, 12.149033, 26.82202], [6.615577, 7.187975, 1.174949], [2.20483, 8.016091, 3.504207], [8.003621, 9.708273, 5.82058], [2.246709, 2.931503, 3.525274], [0.825771, 2.035382, 5.821267], [3.702078, 5.523291, 3.525518], [2.229017, 4.646557, 5.737496], [5.16229, 8.037336, 3.526715], [3.644477, 7.270799, 5.84583], [5.152513, 2.982736, 3.5056], [5.257368, 9.73182, 5.850105], [6.65659, 5.486916, 3.502733], [5.19093, 4.739137, 5.824083], [8.069507, 8.028043, 3.524044], [6.587079, 7.105664, 5.842582], [1.187914, 5.883676, 19.805427], [6.852117, 8.249996, 17.506863], [4.00826, 4.930708, 19.802612], [2.271343, 4.645324, 17.484077], [0.864103, 8.848567, 19.831449], [6.462654, 11.196822, 17.506618], [3.422934, 7.851151, 19.801925], [1.804136, 7.528878, 17.486944], [6.150036, 6.64869, 19.827175], [4.536603, 6.490963, 17.485551], [3.073543, 10.793614, 19.823926], [-0.062819, 2.831692, 17.508059], [5.809677, 9.610839, 19.71884], [4.107738, 9.386911, 17.505388], [1.18703, 5.976793, 15.156475], [6.843214, 8.282229, 12.840503], [3.912207, 4.888755, 15.156302], [2.230226, 4.648986, 12.827987], [8.110665, 11.428146, 15.162122], [6.428339, 11.178031, 12.840684], [3.492051, 7.798444, 15.161759], [1.814521, 7.558761, 12.834696], [6.215722, 6.700261, 15.162282], [4.538192, 6.460579, 12.835219], [1.601905, 3.080992, 15.156294], [-0.080422, 2.830876, 12.834856], [5.800017, 9.610037, 15.168991], [4.118037, 9.370268, 12.840676], [1.178126, 6.009026, 10.490115], [6.842329, 8.375347, 8.191551], [3.922505, 4.872112, 10.49159], [2.220566, 4.648183, 8.278138], [8.093062, 11.42733, 10.488919], [4.9567, 3.465408, 8.173052], [3.493641, 7.768059, 10.511427], [1.880207, 7.610332, 8.169803], [6.226108, 6.730145, 10.510034], [4.607309, 6.407872, 8.195053], [1.567589, 3.0622, 10.49036], [7.16614, 5.410455, 8.165529], [5.7589, 9.613698, 10.512901], [4.021983, 9.328314, 8.194366]]}, "relaxed_by_dft_angstrom": {"symbols": ["Ti", "Ti", "Ti", "Ti", "Ti", "Ti", "Ti", "Ti", "Ti", "Ti", "Ti", "Ti", "Ti", "Ti", "Ti", "Ti", "Ti", "Ti", "Ti", "Ti", "Ti", "Ti", "Ti", "Ti", "Ti", "Ti", "Ti", "Ti", "Ti", "Ti", "Ti", "Ti", "Ti", "Ti", "Ti", "Ti", "Ti", "Ti", "Ti", "Ti", "Ti", "Ti", "Ti", "Ti", "Ti", "Ti", "Ti", "Ti", "Ti", "Ti", "Ti", "Ti", "Ti", "Ti", "Ti", "Ti", "Ti", "Ti", "Ti", "Ti", "Ti", "Ti", "Ti", "Ti", "Ti", "Ti", "Ti", "Ti", "Ti", "Ti", "Ti", "Ti", "Ti", "Ti", "Ti", "Ti", "Ti", "Ti", "Ti", "Ti", "Ti", "Ti", "Ti", "Ti"], "cell": [[7.33775, 2.541871, 0.0], [1.46755, 7.625613, 0.0], [-0.807153, 4.109358, 27.962689]], "positions": [[0.007538, 4.531087, 22.194856], [5.830472, 6.239214, 24.503041], [1.451933, 7.139139, 22.212168], [-0.025719, 6.205534, 24.46635], [2.840224, 9.545436, 22.193443], [1.378052, 8.770845, 24.504069], [2.784829, 4.533236, 22.210653], [2.882158, 11.272352, 24.502992], [4.376082, 6.989799, 22.211891], [2.869798, 6.218972, 24.490351], [5.806058, 9.609981, 22.290383], [4.308313, 8.737464, 24.465899], [7.233891, 12.211301, 22.194242], [5.804477, 11.345759, 24.466899], [-0.050602, 4.526741, 26.825124], [8.080845, 9.732282, 1.171854], [1.408092, 7.073894, 26.839852], [0.749481, 2.105907, 1.159146], [2.868053, 9.599207, 26.83786], [2.221505, 4.652288, 1.194995], [4.342495, 12.149384, 26.834923], [3.684075, 7.195319, 1.170644], [4.346168, 7.063703, 26.826334], [3.687748, 2.109639, 1.162055], [5.808738, 9.606734, 26.801983], [5.16219, 4.659815, 1.159118], [7.280762, 12.153115, 26.837832], [6.622151, 7.185128, 1.157126], [2.199771, 8.019809, 3.493937], [8.022705, 9.727936, 5.802122], [2.225766, 2.913264, 3.530079], [0.796352, 2.047722, 5.802736], [3.72193, 5.521559, 3.531079], [2.224185, 4.649041, 5.706595], [5.160445, 8.040051, 3.506627], [3.654161, 7.269223, 5.785087], [5.148085, 2.986671, 3.493986], [5.245414, 9.725786, 5.786325], [6.652191, 5.488178, 3.492909], [5.190019, 4.713587, 5.803535], [8.055962, 8.053489, 3.530628], [6.578311, 7.119883, 5.78481], [1.196551, 5.907739, 19.784879], [6.871194, 8.244237, 17.512423], [3.976363, 4.930169, 19.78408], [2.26679, 4.645786, 17.474254], [0.855242, 8.858607, 19.767669], [6.449977, 11.221532, 17.511423], [3.433357, 7.825809, 19.783466], [1.798564, 7.526868, 17.47533], [6.159613, 6.646559, 19.766432], [4.530526, 6.489388, 17.475281], [3.060123, 10.783664, 19.766154], [-0.06554, 2.829856, 17.487971], [5.804268, 9.610326, 19.68794], [4.085717, 9.368309, 17.511972], [1.190667, 5.967999, 15.140462], [6.839576, 8.291023, 12.856516], [3.911244, 4.893536, 15.140491], [2.229669, 4.650717, 12.820639], [8.1058, 11.425136, 15.143399], [6.421177, 11.177827, 12.858508], [3.485732, 7.800195, 15.153199], [1.815423, 7.554941, 12.844989], [6.21482, 6.704081, 15.151989], [4.544511, 6.458828, 12.843779], [1.609066, 3.081195, 15.13847], [-0.075557, 2.833887, 12.853579], [5.800575, 9.608305, 15.176339], [4.118999, 9.365486, 12.856487], [1.159049, 6.014785, 10.484555], [6.833692, 8.351283, 8.212099], [3.944527, 4.890713, 10.485006], [2.225975, 4.648697, 8.309038], [8.095783, 11.429166, 10.509007], [4.970121, 3.475358, 8.230824], [3.499718, 7.769634, 10.521697], [1.87063, 7.612464, 8.230546], [6.23168, 6.732154, 10.521648], [4.596886, 6.433213, 8.213512], [1.580266, 3.03749, 10.485555], [7.175001, 5.400415, 8.229309], [5.763454, 9.613237, 10.522724], [4.05388, 9.328853, 8.212898]]}}, {"cell": "Σ7(0001) twist boundary with one Zn", "site": "in place of one Ti, 0.1 Å from site 2, with like sites only 2.93 Å apart, 12 neighbours at 2.69–3.14 Å and the next at 3.88", "energy_from_the_grain_eV": -0.09, "k_mesh": [5, 5, 1], "energy_eV": -211186.0510597032, "stress_GPa": [[0.8676, 0.0098, -0.1352], [0.0098, 0.6953, -0.0729], [-0.1352, -0.0729, 0.1805]], "total_site_moment_bohr_magnetons": 0.0, "start_made_by": "relaxation in the learned potential PET-MAD", "start_angstrom": {"symbols": ["Ti", "Ti", "Ti", "Ti", "Ti", "Ti", "Ti", "Ti", "Ti", "Ti", "Ti", "Ti", "Ti", "Ti", "Ti", "Ti", "Ti", "Ti", "Ti", "Ti", "Ti", "Ti", "Ti", "Ti", "Ti", "Ti", "Ti", "Ti", "Ti", "Ti", "Ti", "Ti", "Ti", "Ti", "Ti", "Ti", "Ti", "Ti", "Ti", "Ti", "Ti", "Ti", "Ti", "Ti", "Ti", "Ti", "Ti", "Ti", "Ti", "Ti", "Zn", "Ti", "Ti", "Ti", "Ti", "Ti", "Ti", "Ti", "Ti", "Ti", "Ti", "Ti", "Ti", "Ti", "Ti", "Ti", "Ti", "Ti", "Ti", "Ti", "Ti", "Ti", "Ti", "Ti", "Ti", "Ti", "Ti", "Ti", "Ti", "Ti", "Ti", "Ti", "Ti", "Ti"], "cell": [[7.33775, 2.541871, 0.0], [1.46755, 7.625613, 0.0], [-0.807153, 4.109358, 27.962689]], "positions": [[0.019237, 4.501588, 22.15702], [5.86513, 6.251063, 24.469997], [1.481056, 7.143231, 22.15999], [0.007963, 6.211682, 24.450936], [2.921487, 9.523513, 22.217236], [1.404276, 8.770276, 24.491824], [2.786686, 4.555028, 22.167956], [2.907531, 11.282678, 24.494478], [4.390808, 6.998804, 22.242032], [2.889898, 6.236469, 24.476407], [5.845867, 9.661423, 22.304767], [4.353579, 8.746216, 24.480142], [7.296736, 12.211822, 22.214276], [5.827003, 11.374234, 24.460242], [-0.026924, 4.54077, 26.816903], [8.102945, 9.742325, 1.169788], [1.434225, 7.082822, 26.831733], [0.769418, 2.1151, 1.159212], [2.892556, 9.607099, 26.838572], [2.241193, 4.660637, 1.194497], [4.366254, 12.157762, 26.827314], [3.703114, 7.204616, 1.170589], [4.373161, 7.068468, 26.830278], [3.708227, 2.118618, 1.161893], [5.839845, 9.621577, 26.800712], [5.182577, 4.668968, 1.161542], [7.309331, 12.164598, 26.836765], [6.641551, 7.196435, 1.156876], [2.214779, 8.024466, 3.496965], [8.032869, 9.728162, 5.806613], [2.241269, 2.918054, 3.532965], [0.807261, 2.051519, 5.80749], [3.737464, 5.526448, 3.535628], [2.236605, 4.650338, 5.711556], [5.174515, 8.044565, 3.510044], [3.664129, 7.270998, 5.793804], [5.162932, 2.990618, 3.499362], [5.253896, 9.726768, 5.795173], [6.666658, 5.493113, 3.495307], [5.202995, 4.712731, 5.812767], [8.070614, 8.05717, 3.533738], [6.587919, 7.121473, 5.789859], [1.19619, 5.893055, 19.770416], [6.838659, 8.219907, 17.535521], [3.973132, 4.884757, 19.760029], [2.264883, 4.642587, 17.480222], [0.779216, 8.848455, 19.728172], [6.412891, 11.167564, 17.5055], [3.410977, 7.837163, 19.788807], [1.783176, 7.52092, 17.502919], [6.112626, 6.688876, 19.766311], [4.528127, 6.479007, 17.502159], [3.00045, 10.794025, 19.809058], [-0.110787, 2.847803, 17.497895], [5.744161, 9.587897, 19.713036], [4.026201, 9.371997, 17.530805], [1.159242, 5.968345, 15.163417], [6.82471, 8.284429, 12.871919], [3.899273, 4.894553, 15.151665], [2.216249, 4.64681, 12.837427], [8.095157, 11.422797, 15.159627], [6.407822, 11.169856, 12.874195], [3.465582, 7.783932, 15.174692], [1.801426, 7.547385, 12.86464], [6.195538, 6.700465, 15.210504], [4.532913, 6.454658, 12.859429], [1.586122, 3.078403, 15.161089], [-0.090614, 2.828974, 12.86845], [5.772589, 9.59083, 15.189236], [4.099689, 9.360774, 12.87152], [1.150978, 6.011489, 10.498357], [6.832506, 8.348226, 8.222655], [3.936471, 4.888607, 10.498287], [2.224694, 4.64665, 8.318909], [8.090069, 11.425767, 10.5222], [4.969449, 3.471625, 8.244346], [3.49313, 7.76624, 10.535276], [1.871258, 7.609, 8.245051], [6.224758, 6.72793, 10.538778], [4.597894, 6.429192, 8.223348], [1.572991, 3.036346, 10.498655], [7.174384, 5.397328, 8.236845], [5.755813, 9.609087, 10.53601], [4.054244, 9.32666, 8.222342]]}, "relaxed_by_dft_angstrom": {"symbols": ["Ti", "Ti", "Ti", "Ti", "Ti", "Ti", "Ti", "Ti", "Ti", "Ti", "Ti", "Ti", "Ti", "Ti", "Ti", "Ti", "Ti", "Ti", "Ti", "Ti", "Ti", "Ti", "Ti", "Ti", "Ti", "Ti", "Ti", "Ti", "Ti", "Ti", "Ti", "Ti", "Ti", "Ti", "Ti", "Ti", "Ti", "Ti", "Ti", "Ti", "Ti", "Ti", "Ti", "Ti", "Ti", "Ti", "Ti", "Ti", "Ti", "Ti", "Zn", "Ti", "Ti", "Ti", "Ti", "Ti", "Ti", "Ti", "Ti", "Ti", "Ti", "Ti", "Ti", "Ti", "Ti", "Ti", "Ti", "Ti", "Ti", "Ti", "Ti", "Ti", "Ti", "Ti", "Ti", "Ti", "Ti", "Ti", "Ti", "Ti", "Ti", "Ti", "Ti", "Ti"], "cell": [[7.33775, 2.541871, 0.0], [1.46755, 7.625613, 0.0], [-0.807153, 4.109358, 27.962689]], "positions": [[0.045854, 4.517937, 22.183379], [5.880156, 6.226692, 24.464199], [1.494677, 7.16708, 22.150275], [0.013299, 6.226465, 24.449105], [2.9386, 9.53383, 22.238576], [1.4179, 8.763854, 24.481661], [2.808321, 4.575367, 22.160259], [2.942025, 11.283929, 24.497926], [4.406368, 7.041056, 22.247601], [2.885491, 6.229357, 24.464656], [5.844259, 9.677521, 22.302436], [4.377292, 8.747987, 24.499596], [7.295198, 12.224645, 22.184848], [5.838514, 11.375435, 24.462004], [-0.023508, 4.540213, 26.818125], [8.108509, 9.739374, 1.168736], [1.441946, 7.077774, 26.832332], [0.776153, 2.1089, 1.160342], [2.898, 9.606679, 26.844412], [2.245363, 4.654496, 1.192626], [4.374277, 12.156518, 26.827752], [3.706731, 7.200826, 1.167249], [4.382076, 7.057464, 26.82864], [3.713487, 2.115529, 1.16172], [5.851286, 9.621278, 26.810376], [5.18643, 4.661537, 1.160809], [7.320561, 12.16167, 26.835019], [6.646455, 7.193426, 1.157357], [2.218296, 8.02453, 3.500078], [8.034832, 9.732036, 5.808023], [2.243453, 2.921581, 3.531989], [0.809394, 2.056938, 5.808186], [3.739032, 5.526548, 3.535181], [2.237868, 4.656525, 5.713139], [5.17439, 8.045522, 3.512399], [3.667959, 7.277266, 5.793674], [5.165823, 2.990682, 3.499195], [5.254408, 9.731682, 5.790929], [6.668217, 5.493301, 3.496684], [5.202956, 4.716998, 5.814704], [8.07351, 8.057761, 3.531972], [6.589659, 7.127349, 5.784741], [1.162347, 5.871923, 19.78422], [6.80687, 8.219459, 17.53501], [3.974816, 4.888538, 19.749479], [2.240941, 4.630714, 17.470224], [0.765467, 8.846453, 19.723067], [6.403113, 11.161532, 17.466168], [3.416404, 7.832589, 19.81239], [1.780653, 7.50432, 17.483736], [6.098697, 6.679931, 19.848704], [4.527459, 6.467793, 17.50358], [2.989155, 10.814393, 19.825538], [-0.113544, 2.859872, 17.51747], [5.727114, 9.610645, 19.706718], [4.007706, 9.373949, 17.511859], [1.144662, 5.969504, 15.163759], [6.820289, 8.277023, 12.87313], [3.883777, 4.891533, 15.145225], [2.210133, 4.645453, 12.839011], [8.098592, 11.420803, 15.157962], [6.407439, 11.167283, 12.869464], [3.466258, 7.775014, 15.176007], [1.798781, 7.54476, 12.853257], [6.192546, 6.689385, 15.2209], [4.533806, 6.455413, 12.862836], [1.578088, 3.072743, 15.159001], [-0.09701, 2.828849, 12.871055], [5.760353, 9.586554, 15.1786], [4.093904, 9.358708, 12.865617], [1.149297, 6.008266, 10.49529], [6.828376, 8.343605, 8.220575], [3.931142, 4.882785, 10.499027], [2.21946, 4.641778, 8.316651], [8.087316, 11.424251, 10.514437], [4.965412, 3.472745, 8.240828], [3.488443, 7.764622, 10.531825], [1.863663, 7.607928, 8.240007], [6.221078, 6.724531, 10.533132], [4.588337, 6.424324, 8.227797], [1.570677, 3.034988, 10.499209], [7.170342, 5.392765, 8.238156], [5.754374, 9.605733, 10.532347], [4.050622, 9.325602, 8.218791]]}}, {"cell": "Σ7(0001) twist boundary with one Zn", "site": "in place of one Ti, 0.0 Å from site 6, with like sites only 2.92 Å apart, 12 neighbours at 2.76–2.97 Å and the next at 4.13", "energy_from_the_grain_eV": -0.021, "k_mesh": [5, 5, 1], "energy_eV": -211185.9814893594, "stress_GPa": [[0.7068, 0.0112, -0.0532], [0.0112, 0.8453, 0.1429], [-0.0532, 0.1429, 0.205]], "total_site_moment_bohr_magnetons": 0.0, "start_made_by": "relaxation in the learned potential PET-MAD", "start_angstrom": {"symbols": ["Ti", "Ti", "Ti", "Ti", "Ti", "Ti", "Ti", "Zn", "Ti", "Ti", "Ti", "Ti", "Ti", "Ti", "Ti", "Ti", "Ti", "Ti", "Ti", "Ti", "Ti", "Ti", "Ti", "Ti", "Ti", "Ti", "Ti", "Ti", "Ti", "Ti", "Ti", "Ti", "Ti", "Ti", "Ti", "Ti", "Ti", "Ti", "Ti", "Ti", "Ti", "Ti", "Ti", "Ti", "Ti", "Ti", "Ti", "Ti", "Ti", "Ti", "Ti", "Ti", "Ti", "Ti", "Ti", "Ti", "Ti", "Ti", "Ti", "Ti", "Ti", "Ti", "Ti", "Ti", "Ti", "Ti", "Ti", "Ti", "Ti", "Ti", "Ti", "Ti", "Ti", "Ti", "Ti", "Ti", "Ti", "Ti", "Ti", "Ti", "Ti", "Ti", "Ti", "Ti"], "cell": [[7.33775, 2.541871, 0.0], [1.46755, 7.625613, 0.0], [-0.807153, 4.109358, 27.962689]], "positions": [[0.044884, 4.405938, 22.195766], [5.860297, 6.129155, 24.501102], [1.529909, 7.118832, 22.20407], [0.066518, 6.161136, 24.471656], [2.932711, 9.519961, 22.258005], [1.382101, 8.759726, 24.506087], [2.805785, 4.459682, 22.296189], [2.90853, 11.248297, 24.524854], [4.414973, 6.942274, 22.217162], [2.871243, 6.228977, 24.503941], [5.908274, 9.506613, 22.279197], [4.415549, 8.72761, 24.481828], [7.222714, 12.137293, 22.215425], [5.827279, 11.233441, 24.481415], [-0.007369, 4.467495, 26.808354], [8.105773, 9.719006, 1.158466], [1.450556, 7.070578, 26.841935], [0.787292, 2.070937, 1.157408], [2.911752, 9.589324, 26.815435], [2.247703, 4.636101, 1.187209], [4.343931, 12.107367, 26.814113], [3.708326, 7.165403, 1.117868], [4.378751, 7.028242, 26.799267], [3.724749, 2.073452, 1.152061], [5.873368, 9.539366, 26.814565], [5.175196, 4.624211, 1.148835], [7.27299, 12.109327, 26.847612], [6.633251, 7.151694, 1.151415], [2.21857, 7.995275, 3.486976], [8.038015, 9.702773, 5.790842], [2.246978, 2.889817, 3.525394], [0.8051, 2.030783, 5.806599], [3.742947, 5.499512, 3.526198], [2.242246, 4.624281, 5.701896], [5.175672, 8.01757, 3.501666], [3.665957, 7.247837, 5.768275], [5.165, 2.96158, 3.491362], [5.26168, 9.702251, 5.799301], [6.671048, 5.460325, 3.487644], [5.207595, 4.695948, 5.803561], [8.074637, 8.027563, 3.521029], [6.597397, 7.106478, 5.776451], [1.133935, 5.934426, 19.783936], [6.828068, 8.308124, 17.512642], [3.92193, 4.995928, 19.831147], [2.228629, 4.679178, 17.505145], [0.830121, 8.916195, 19.765285], [6.416264, 11.28562, 17.526798], [3.403141, 7.870146, 19.824603], [1.763164, 7.569611, 17.49221], [6.131348, 6.737825, 19.740584], [4.485595, 6.532007, 17.48193], [3.010404, 10.832289, 19.879555], [-0.089011, 2.876307, 17.505558], [5.763028, 9.683692, 19.686745], [4.045187, 9.41223, 17.527772], [1.164859, 6.007214, 15.149142], [6.817144, 8.323925, 12.865246], [3.878562, 4.93967, 15.154639], [2.207135, 4.683633, 12.831579], [8.077369, 11.466552, 15.155384], [6.398924, 11.213224, 12.868323], [3.459153, 7.84677, 15.167309], [1.791373, 7.586699, 12.853419], [6.183289, 6.743378, 15.158647], [4.521286, 6.493937, 12.851667], [1.581716, 3.123722, 15.159375], [-0.097613, 2.866958, 12.864433], [5.768891, 9.656192, 15.183402], [4.094123, 9.399534, 12.865278], [1.141863, 6.043795, 10.487816], [6.820248, 8.365227, 8.208048], [3.928354, 4.918202, 10.488755], [2.214348, 4.674685, 8.310367], [8.08231, 11.454833, 10.514493], [4.959262, 3.490827, 8.244791], [3.482382, 7.796213, 10.524063], [1.865111, 7.635701, 8.223813], [6.216279, 6.757867, 10.525701], [4.592243, 6.450853, 8.21529], [1.56626, 3.069733, 10.493794], [7.173208, 5.41595, 8.23243], [5.748586, 9.637675, 10.53175], [4.044532, 9.354636, 8.223637]]}, "relaxed_by_dft_angstrom": {"symbols": ["Ti", "Ti", "Ti", "Ti", "Ti", "Ti", "Ti", "Zn", "Ti", "Ti", "Ti", "Ti", "Ti", "Ti", "Ti", "Ti", "Ti", "Ti", "Ti", "Ti", "Ti", "Ti", "Ti", "Ti", "Ti", "Ti", "Ti", "Ti", "Ti", "Ti", "Ti", "Ti", "Ti", "Ti", "Ti", "Ti", "Ti", "Ti", "Ti", "Ti", "Ti", "Ti", "Ti", "Ti", "Ti", "Ti", "Ti", "Ti", "Ti", "Ti", "Ti", "Ti", "Ti", "Ti", "Ti", "Ti", "Ti", "Ti", "Ti", "Ti", "Ti", "Ti", "Ti", "Ti", "Ti", "Ti", "Ti", "Ti", "Ti", "Ti", "Ti", "Ti", "Ti", "Ti", "Ti", "Ti", "Ti", "Ti", "Ti", "Ti", "Ti", "Ti", "Ti", "Ti"], "cell": [[7.33775, 2.541871, 0.0], [1.46755, 7.625613, 0.0], [-0.807153, 4.109358, 27.962689]], "positions": [[0.043433, 4.411713, 22.187385], [5.881084, 6.148165, 24.499251], [1.518476, 7.110152, 22.201558], [0.069747, 6.149994, 24.473355], [2.921063, 9.518633, 22.272663], [1.3923, 8.751658, 24.506496], [2.804766, 4.446726, 22.275854], [2.905936, 11.246011, 24.52322], [4.412075, 6.941198, 22.19138], [2.889817, 6.217096, 24.493983], [5.897773, 9.517854, 22.268835], [4.415533, 8.729151, 24.476177], [7.213619, 12.148216, 22.18542], [5.821469, 11.229308, 24.476574], [0.001201, 4.465673, 26.799759], [8.107132, 9.717592, 1.160146], [1.448633, 7.059694, 26.866953], [0.785867, 2.06254, 1.16228], [2.90082, 9.5891, 26.814931], [2.246891, 4.627955, 1.186147], [4.346016, 12.093525, 26.809143], [3.708924, 7.158509, 1.12363], [4.381749, 7.029727, 26.807857], [3.726679, 2.065813, 1.150559], [5.870836, 9.537427, 26.832863], [5.169373, 4.617622, 1.148344], [7.27294, 12.106037, 26.858886], [6.636805, 7.149776, 1.152876], [2.219545, 7.994036, 3.488459], [8.041401, 9.700438, 5.797648], [2.246737, 2.890465, 3.528336], [0.806533, 2.032835, 5.808506], [3.74145, 5.497366, 3.527399], [2.242162, 4.627242, 5.706981], [5.176882, 8.020512, 3.508785], [3.671635, 7.254893, 5.772378], [5.164039, 2.960848, 3.502936], [5.261826, 9.704228, 5.79189], [6.669046, 5.458745, 3.489833], [5.206721, 4.694455, 5.80705], [8.075638, 8.028017, 3.524301], [6.597529, 7.106304, 5.777838], [1.131033, 5.944576, 19.785968], [6.827269, 8.310911, 17.504431], [3.925099, 5.01376, 19.84141], [2.225424, 4.673623, 17.516637], [0.824045, 8.919117, 19.763944], [6.418402, 11.296874, 17.522268], [3.407962, 7.880225, 19.800201], [1.762954, 7.567351, 17.493285], [6.123752, 6.727808, 19.737943], [4.48167, 6.536935, 17.476931], [3.015805, 10.833423, 19.88291], [-0.069625, 2.876671, 17.512017], [5.762261, 9.694664, 19.686805], [4.0447, 9.423273, 17.531833], [1.169718, 6.003362, 15.153282], [6.817975, 8.321005, 12.865039], [3.876509, 4.933703, 15.155463], [2.206627, 4.6834, 12.835216], [8.079615, 11.461206, 15.155844], [6.401089, 11.213094, 12.868836], [3.460898, 7.846237, 15.162992], [1.792878, 7.584557, 12.855114], [6.182894, 6.735768, 15.161239], [4.523245, 6.494962, 12.850403], [1.582612, 3.120427, 15.1644], [-0.096842, 2.866987, 12.864796], [5.770193, 9.65586, 15.181559], [4.095835, 9.400228, 12.866414], [1.142231, 6.042006, 10.491101], [6.819189, 8.369581, 8.204081], [3.925823, 4.917573, 10.491156], [2.212271, 4.676855, 8.310194], [8.085792, 11.455456, 10.509862], [4.960532, 3.500981, 8.246979], [3.480349, 7.79715, 10.521675], [1.857573, 7.643182, 8.227608], [6.213583, 6.758251, 10.524086], [4.584419, 6.456115, 8.214181], [1.565587, 3.070401, 10.49485], [7.169225, 5.421575, 8.231115], [5.748746, 9.637728, 10.53078], [4.041464, 9.360506, 8.221223]]}}, {"cell": "Σ7(0001) twist boundary with one Zn", "site": "in place of one Ti, 0.0 Å from site 5, 12 neighbours at 2.79–2.94 Å and the next at 4.08", "energy_from_the_grain_eV": 0.034, "k_mesh": [5, 5, 1], "energy_eV": -211185.9261831386, "stress_GPa": [[0.77, 0.0064, 0.0326], [0.0064, 0.7628, -0.0011], [0.0326, -0.0011, 0.2531]], "total_site_moment_bohr_magnetons": 0.0, "start_made_by": "relaxation in the learned potential PET-MAD", "start_angstrom": {"symbols": ["Ti", "Ti", "Ti", "Ti", "Ti", "Ti", "Ti", "Ti", "Ti", "Zn", "Ti", "Ti", "Ti", "Ti", "Ti", "Ti", "Ti", "Ti", "Ti", "Ti", "Ti", "Ti", "Ti", "Ti", "Ti", "Ti", "Ti", "Ti", "Ti", "Ti", "Ti", "Ti", "Ti", "Ti", "Ti", "Ti", "Ti", "Ti", "Ti", "Ti", "Ti", "Ti", "Ti", "Ti", "Ti", "Ti", "Ti", "Ti", "Ti", "Ti", "Ti", "Ti", "Ti", "Ti", "Ti", "Ti", "Ti", "Ti", "Ti", "Ti", "Ti", "Ti", "Ti", "Ti", "Ti", "Ti", "Ti", "Ti", "Ti", "Ti", "Ti", "Ti", "Ti", "Ti", "Ti", "Ti", "Ti", "Ti", "Ti", "Ti", "Ti", "Ti", "Ti", "Ti"], "cell": [[7.33775, 2.541871, 0.0], [1.46755, 7.625613, 0.0], [-0.807153, 4.109358, 27.962689]], "positions": [[-0.026058, 4.522887, 22.191988], [5.813442, 6.192321, 24.512239], [1.476738, 7.141575, 22.260611], [-0.025993, 6.150073, 24.469546], [2.848764, 9.577605, 22.18669], [1.429199, 8.786496, 24.514572], [2.772204, 4.552239, 22.260024], [2.844732, 11.316137, 24.512102], [4.370162, 6.967886, 22.259043], [2.872146, 6.225512, 24.506495], [5.80827, 9.6123, 22.314308], [4.259633, 8.775264, 24.467813], [7.259347, 12.187425, 22.192952], [5.853021, 11.376639, 24.471944], [-0.091298, 4.523814, 26.83305], [8.064039, 9.733042, 1.164933], [1.417747, 7.054252, 26.816329], [0.747219, 2.126398, 1.145667], [2.880035, 9.640458, 26.843436], [2.230263, 4.652892, 1.188166], [4.355775, 12.180003, 26.810185], [3.681627, 7.216232, 1.164381], [4.31218, 7.070685, 26.801459], [3.684749, 2.117477, 1.108028], [5.805539, 9.611091, 26.769601], [5.171706, 4.658857, 1.146296], [7.302214, 12.129368, 26.845407], [6.607288, 7.18509, 1.143657], [2.193102, 8.024561, 3.487402], [8.021837, 9.733074, 5.80079], [2.22556, 2.917353, 3.522979], [0.796821, 2.053211, 5.797058], [3.722556, 5.529655, 3.524774], [2.221827, 4.653859, 5.701452], [5.158648, 8.048125, 3.499406], [3.653051, 7.271877, 5.783767], [5.14415, 2.990838, 3.487151], [5.240937, 9.73191, 5.775693], [6.649682, 5.494215, 3.485402], [5.188936, 4.71577, 5.800285], [8.05414, 8.055393, 3.524385], [6.572696, 7.123806, 5.785214], [1.215226, 5.901828, 19.8261], [6.881261, 8.242598, 17.533769], [3.981003, 4.939798, 19.825112], [2.273772, 4.643206, 17.492231], [0.860333, 8.844709, 19.783722], [6.449558, 11.22323, 17.53128], [3.430277, 7.818712, 19.822488], [1.801314, 7.523001, 17.493821], [6.158091, 6.648305, 19.779547], [4.532957, 6.489733, 17.493841], [3.083151, 10.783768, 19.775689], [-0.061669, 2.826695, 17.499445], [5.812902, 9.605789, 19.705805], [4.089554, 9.359812, 17.531442], [1.196376, 5.96524, 15.155635], [6.844694, 8.288773, 12.868295], [3.918098, 4.893986, 15.155722], [2.235439, 4.646892, 12.83183], [8.110901, 11.423796, 15.157001], [6.425842, 11.175181, 12.869042], [3.490072, 7.799113, 15.167709], [1.819977, 7.551463, 12.856632], [6.220445, 6.704498, 15.165459], [4.549369, 6.456077, 12.854301], [1.616342, 3.079416, 15.151536], [-0.069477, 2.83054, 12.863582], [5.806798, 9.60742, 15.190358], [4.124183, 9.362469, 12.867267], [1.166618, 6.010162, 10.492559], [6.843218, 8.346226, 8.219967], [3.950537, 4.888662, 10.489867], [2.233946, 4.643954, 8.310887], [8.101245, 11.425328, 10.514754], [4.97875, 3.469119, 8.230235], [3.506357, 7.768536, 10.528562], [1.876962, 7.604408, 8.23886], [6.238021, 6.7292, 10.528346], [4.603978, 6.430417, 8.212946], [1.58701, 3.034969, 10.490184], [7.180189, 5.396195, 8.232538], [5.769396, 9.610723, 10.527497], [4.06122, 9.322975, 8.212405]]}, "relaxed_by_dft_angstrom": {"symbols": ["Ti", "Ti", "Ti", "Ti", "Ti", "Ti", "Ti", "Ti", "Ti", "Zn", "Ti", "Ti", "Ti", "Ti", "Ti", "Ti", "Ti", "Ti", "Ti", "Ti", "Ti", "Ti", "Ti", "Ti", "Ti", "Ti", "Ti", "Ti", "Ti", "Ti", "Ti", "Ti", "Ti", "Ti", "Ti", "Ti", "Ti", "Ti", "Ti", "Ti", "Ti", "Ti", "Ti", "Ti", "Ti", "Ti", "Ti", "Ti", "Ti", "Ti", "Ti", "Ti", "Ti", "Ti", "Ti", "Ti", "Ti", "Ti", "Ti", "Ti", "Ti", "Ti", "Ti", "Ti", "Ti", "Ti", "Ti", "Ti", "Ti", "Ti", "Ti", "Ti", "Ti", "Ti", "Ti", "Ti", "Ti", "Ti", "Ti", "Ti", "Ti", "Ti", "Ti", "Ti"], "cell": [[7.33775, 2.541871, 0.0], [1.46755, 7.625613, 0.0], [-0.807153, 4.109358, 27.962689]], "positions": [[-0.018487, 4.528885, 22.177776], [5.809558, 6.20202, 24.50504], [1.466204, 7.129677, 22.277476], [-0.022698, 6.162306, 24.470261], [2.849814, 9.571045, 22.176334], [1.423406, 8.775128, 24.50649], [2.786381, 4.551944, 22.274548], [2.856039, 11.313087, 24.503376], [4.35991, 6.982487, 22.274202], [2.871309, 6.220964, 24.51464], [5.806215, 9.6113, 22.308501], [4.269224, 8.759389, 24.469692], [7.250311, 12.192643, 22.177881], [5.841534, 11.370463, 24.469898], [-0.086256, 4.524397, 26.841651], [8.066766, 9.73387, 1.16222], [1.430711, 7.05245, 26.815938], [0.74997, 2.127577, 1.148278], [2.881104, 9.636451, 26.853561], [2.227666, 4.647468, 1.182873], [4.354319, 12.185141, 26.810434], [3.685674, 7.211414, 1.159612], [4.312927, 7.063721, 26.801698], [3.687014, 2.114417, 1.120548], [5.809415, 9.611247, 26.789387], [5.174967, 4.651977, 1.148639], [7.300936, 12.12989, 26.853702], [6.603622, 7.182042, 1.145694], [2.195921, 8.027274, 3.489606], [8.022261, 9.73446, 5.803217], [2.224882, 2.920732, 3.52433], [0.795116, 2.054322, 5.802613], [3.720281, 5.52731, 3.52321], [2.219464, 4.656132, 5.704047], [5.158334, 8.044783, 3.505684], [3.651946, 7.272778, 5.781751], [5.146507, 2.989739, 3.48959], [5.241042, 9.731406, 5.776448], [6.650926, 5.494058, 3.497527], [5.182697, 4.718516, 5.801274], [8.05431, 8.056618, 3.524671], [6.573483, 7.128045, 5.782694], [1.207113, 5.913379, 19.826904], [6.883545, 8.249167, 17.528252], [3.972485, 4.929609, 19.825063], [2.272059, 4.648113, 17.497044], [0.859938, 8.859132, 19.772729], [6.445008, 11.221973, 17.527207], [3.440613, 7.817687, 19.822906], [1.806042, 7.523578, 17.499714], [6.164459, 6.642861, 19.770382], [4.532111, 6.486123, 17.498418], [3.062544, 10.783236, 19.769043], [-0.061717, 2.827986, 17.498146], [5.808881, 9.608836, 19.704574], [4.093475, 9.356625, 17.527731], [1.197159, 5.964988, 15.155622], [6.845788, 8.28818, 12.864624], [3.917913, 4.892493, 15.155407], [2.236627, 4.647494, 12.832703], [8.109946, 11.419044, 15.155774], [6.427053, 11.175943, 12.866296], [3.48859, 7.797198, 15.167307], [1.821543, 7.552604, 12.855561], [6.2172, 6.704643, 15.163831], [4.549905, 6.457463, 12.853713], [1.617224, 3.079443, 15.150719], [-0.070124, 2.832044, 12.865188], [5.806153, 9.606287, 15.184176], [4.125221, 9.362977, 12.864241], [1.168895, 6.010154, 10.491356], [6.844245, 8.347114, 8.215231], [3.950121, 4.887221, 10.491008], [2.23461, 4.645024, 8.30909], [8.101897, 11.425835, 10.50986], [4.980074, 3.473441, 8.229072], [3.506139, 7.768076, 10.525715], [1.875032, 7.609021, 8.23399], [6.237407, 6.728465, 10.525479], [4.601482, 6.431189, 8.212769], [1.587277, 3.036576, 10.491023], [7.181693, 5.395799, 8.234873], [5.771074, 9.611684, 10.524505], [4.061447, 9.326306, 8.210691]]}}], "run_times": ["r²SCAN lattice constants in the DFT code (2 atoms): 86 s on 16 vCPUs (Intel Xeon).", "r²SCAN equation of state in the DFT code (2 atoms): 23 s on 16 vCPUs (Intel Xeon).", "vibrations with the learned potential PET-MAD (96 atoms): 45 s on 16 vCPUs (AMD EPYC).", "search for sites, and vibrations, with the learned potential PET-MAD, 4 runs (84 to 112 atoms): 121 to 516 s each on 16 vCPUs (AMD EPYC, Intel Xeon).", "r²SCAN relaxation, 15 runs (84 to 113 atoms): 31 to 978 s each on 16 vCPUs (AMD EPYC, Intel Xeon).", "search for the boundary's structure with the learned potential PET-MAD, 3 runs (84 to 112 atoms): 113 to 236 s each on 16 vCPUs (AMD EPYC, Intel Xeon)."]}